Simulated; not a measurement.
{"defect": "N in place of O", "place": "1.5 Å into the amorphous InGa₃Zn₂O₈ from interface 1, amorphous InGa₃Zn₂O₈ under amorphous HfO₂", "stack": "amorphous HfO₂ on amorphous InGa₃Zn₂O₈", "series": ["N on the O site in a stack of amorphous HfO₂ on amorphous InGa₃Zn₂O₈, by its depth at interface 1, amorphous InGa₃Zn₂O₈ under amorphous HfO₂"], "model": "The clean cell has 260 atoms and is 11.0 × 11.0 Å in the plane. It repeats 14 Å of amorphous InGa₃Zn₂O₈ and 12 Å of amorphous HfO₂, with no vacuum. The periodic stack has 14 Å of amorphous InGa₃Zn₂O₈ and 12 Å of amorphous HfO₂, with two abrupt interfaces and no hydrogen. Both glasses were melted and quenched together, with walls to keep their cations from mixing, on the learned potential NEP89, and then annealed on the learned potential PET-MAD, while a restraint kept the layers from polarising along the normal. This one was chosen from 8 that r²SCAN relaxed, by their energies, gaps, built-in fields and odd coordinations. It was quenched as InGaZnO₄, and Ga then replaced half of the In, evenly in depth and on the sites with fewer neighbours. r²SCAN aged it by keeping whichever of 601 local disturbances lowered it, and relaxed its atoms and its period at a fixed area. The glass rearranged on that replacement, with atoms moving by up to 2.3 Å, so a site may have other neighbours than in the InGaZnO₄ stack. It is one model of many possible local structures.", "method": "Plane-wave PAW DFT in our DFT code, with waves that fade out about a cutoff of 510 eV and end at 561, the one k-point (¼, ¼, ¼) and 0.01 eV of Gaussian smearing. The meta-GGA r²SCAN and the screened hybrid HSE06 each relaxed all the atoms, at a fixed lattice. The learned potential PET-MAD, which knows no charge, relaxed 46 starts near this site and proposed 14 forms. Rough neutral single points, and then the relaxed states' orbitals, suggested which charges could be stable with the Fermi level between about 0.0 and 4.5 eV on HSE06's scale below. No charge past ±4 was tried, nor past ±2 in a cell that differs from the clean one only by an O atom or an added H. This case is an exception, as its search went on to +5. r²SCAN relaxed the likeliest forms, and some that were built by rule, with the charge +5, +4, +3, +2, +1, 0 or −1. In each charge that it held, it also relaxed any new form among the lowest two that another learned potential found from those forms and 32 or more distortions. That search had two rounds, whose starts and forms are counted together, repeats included. The second had more and other distortions, and handed up to twice as many forms to r²SCAN. In the end, in the model of the images, one Gaussian and its dipole were replaced, unless that gave a lower energy, by three Gaussian charges of either sign, at the defect's centre and 4 Å above and below it, which add up to its own and are fitted to the far atoms' potential. The forms were then ranked again. HSE06 relaxed the lowest of them and further starts, with the charge +5, +4, +3, +2, +1, 0 or −1. Each charge's lowest state was then solved again, in every functional, with a free spin and a search for lower electronic states. A charge counts only if it stays at the defect. Its periodic images are removed by this study's own solution of Komsa and Pasquarello's model, with a Gaussian charge and a fitted dipole between layers of calculated permittivity, lined up at the far atoms. As a check, HSE06 relaxed each state again in a cell of twice the area, without that search. A layer's band edges are calculated apart, in the same functional on a k-mesh, and lined up by the potential at its inner atoms. They are the bulk material's, and lack a thin layer's confinement, though a monolayer's are those of the lone sheet. A crystal's have r²SCAN's shift from spin–orbit coupling, which nothing else has, and a glass's lie in the tails of its bands. No energy has vibrations or temperature.", "known_errors": "Against 10 measured levels of dangling bonds at Si and SiC under SiO₂, HSE06 was 0.58 eV off on average (28% of the gap). That failed our check, as it did no better between like cases than predicting no change. On Si its +1/0 levels were on average 0.31 eV too low (28%), and its 0/−1 levels 0.13 eV too high (12%). On SiC those of a C adatom over a second-layer C, which may not be the measured centre, were 2.01 eV too high (62%). Against 46 measured levels of main-group defects in bulk crystals, placed in the middle of such stacks' channels, HSE06 gave a value for 43, and was 0.13 eV off on average (7% of the gap). That missed our marks, but beat predicting no change between like cases. Against 24 measured levels of transition metals placed likewise, HSE06 was 0.18 eV off on average (13% of the gap). That passed our check. Against 9 measured levels in insulators, which are less surely assigned, HSE06 gave a value for 7, and was 0.54 eV off on average (8% of the insulator's calculated gap), mostly too low. That missed our marks, but beat predicting no change between like cases. Against 36 measured valence offsets at insulators, HSE06 was 0.73 eV off on average (36% of their size), mostly too low. That missed our marks, but beat predicting no change between like cases. HSE06's isotropic hyperfine couplings were a median of 22% from 9 measured ones. That missed our marks, but beat predicting no change between like cases. A 4×4 k-mesh moved r²SCAN's formation energies of seven defects by up to 0.03 eV (about 1%) in a stack on Si that is 12 Å wide, and a Si vacancy's by 0.18 eV (about 5%) in one of 11 Å. The search for forms had one round unless the method says two, and it can miss a lower one, above all in a glass. After one round, a harder search put some charge over 0.1 eV lower in r²SCAN in 18 of 70 random defects, by 0.55 eV on average (19% of those formation energies) and up to 1.3. After two, a third round did so in 8 of 50 others, by 0.47 eV on average (23% of those formation energies) and up to 1.0. A state with fewer than two unpaired electrons had our DFT code's light search for lower electronic states, and its standard one lowered none of 180 such states. In 139 defects, VASP's r²SCAN levels on the same structures differed by 0.02 eV on average (0.8% of the first layer's HSE06 gap).", "notes": ["In r²SCAN charge +3 lies 0.17 eV lower, by its relaxation alone, once the defect has moved to a site nearby, which isn't counted here.", "In HSE06 these atoms have left their sites in the clean stack, by up to 3.3 Å: in charge +5, N261, Zn42, Zn51, O114, Hf161 and O257; in charge +4, N261, Zn42, O114 and Hf161; in charge +3 and +2, N261, Zn42, Zn51, Zn60, O114, Hf161 and O257; in charge +1, Zn51 and O114. The energies and levels of such a charge include that rearrangement.", "In HSE06's charge +5, +4, +3 and +2 the stack has rebonded well beyond the defect, and an atom over 5 Å away has moved by over 1 Å. Its energy and levels include that rearrangement.", "In HSE06's charge +5, +4, +3, +2 and +1 the atoms that have moved or rebonded reach nearly or right across the cell, so that form may need its own periodic images. A cell of twice the area gave no check of it.", "A level within about 1 eV of an edge of amorphous InGa₃Zn₂O₈ may be that of a carrier which the glass traps by itself, beside the defect.", "In charge +5 it lies 0.4 Å into the amorphous HfO₂ from interface 1, amorphous InGa₃Zn₂O₈ under amorphous HfO₂.", "In HSE06 the valence band of amorphous HfO₂ reaches into the gap of amorphous InGa₃Zn₂O₈, to 0.52 eV, so a level or a Fermi level under that lies in that band.", "At a level outside the gap of amorphous InGa₃Zn₂O₈, one of the two charges would in time give its carrier to those bands. It stays at the defect here, since this thin cell's gap is wider or its own atoms hold it."], "conventions": "Edges, levels and orbitals count from each functional's own valence edge of amorphous InGa₃Zn₂O₈, where that layer comes nearest to the defect. A formation energy has the Fermi level there, and exchanges atoms with N₂ molecules and O₂ molecules. Atoms keep their numbers in the clean stack. The near atoms' places count from the defect's centre, with z across the layers. Each is at its periodic image nearest that, so a bond may cross the cell's edge. An IAO charge is an atom's charge in our DFT code's intrinsic atomic orbitals. A distortion includes any shift of whole layers against each other, which so small a cell can exaggerate.", "the_site_in_the_clean_stack_in_HSE06": {"atoms": [{"atom": "O213", "bonds_angstrom": ["Ga 1.834", "Ga 1.971", "Hf 2.204"], "bond_angles_degrees": [104.7, 115.6, 136.6], "iao_charge": -0.8}]}, "band_edges_eV": {"HSE06": {"amorphous InGa₃Zn₂O₈": {"valence": 0.0, "conduction": 2.86}, "amorphous HfO₂": {"valence": 0.52, "conduction": 6.07}}, "HISS": {"amorphous InGa₃Zn₂O₈": {"valence": 0.0, "conduction": 3.81}, "amorphous HfO₂": {"valence": 0.55, "conduction": 6.91}}, "TASK": {"amorphous InGa₃Zn₂O₈": {"valence": 0.0, "conduction": 2.71}, "amorphous HfO₂": {"valence": 0.38, "conduction": 5.7}}, "r²SCAN": {"amorphous InGa₃Zn₂O₈": {"valence": 0.0, "conduction": 1.71}, "amorphous HfO₂": {"valence": 0.41, "conduction": 4.85}}}, "lowest held charges as the Fermi level rises through the gap of amorphous InGa₃Zn₂O₈": {"HSE06": ["+5", "+4", "+1", "−1"], "HISS": ["+5", "+4", "+3", "+2", "−1"], "TASK": ["+5", "+4", "+1", "−1"], "r²SCAN": ["+5", "+4", "+1"]}, "charge_transition_levels": [{"charges": "+5/+4", "eV": {"HSE06": 2.13, "HISS": 2.62, "TASK": 0.86, "r²SCAN": 1.13}, "against amorphous InGa₃Zn₂O₈": {"in the gap": ["HSE06", "HISS", "TASK", "r²SCAN"]}, "in_HSE06": {"both_charges_can_be_the_lowest": true, "mass_weighted_distortion_angstrom_root_u": 23.5, "note": "The two charges differ in their bonds, so the distortion and any relaxation energy include that rebonding, which may have a barrier.", "from the edges of amorphous InGa₃Zn₂O₈, eV": {"over_valence": 2.13, "under_conduction": 0.73}, "from the edges of amorphous HfO₂, eV": {"over_valence": 1.61, "under_conduction": 3.94}, "at the fixed atoms of charge +5": {"vertical_level_eV": 3.62, "relaxation_energy_eV": 1.49}, "at the fixed atoms of charge +4": {"vertical_level_eV": 0.25, "relaxation_energy_eV": 1.88}}}, {"charges": "+4/+3", "eV": {"HSE06": 2.39, "HISS": 2.82, "TASK": 1.86, "r²SCAN": 1.44}, "against amorphous InGa₃Zn₂O₈": {"in the gap": ["HSE06", "HISS", "TASK", "r²SCAN"]}, "in_HSE06": {"both_charges_can_be_the_lowest": false, "mass_weighted_distortion_angstrom_root_u": 20.6, "note": "The two charges differ in their bonds, so the distortion and any relaxation energy include that rebonding, which may have a barrier.", "from the edges of amorphous InGa₃Zn₂O₈, eV": {"over_valence": 2.39, "under_conduction": 0.47}, "from the edges of amorphous HfO₂, eV": {"over_valence": 1.87, "under_conduction": 3.68}, "at the fixed atoms of charge +3": {"vertical_level_eV": 0.56, "relaxation_energy_eV": 1.83}}}, {"charges": "+4/+1", "eV": {"HSE06": 2.37, "HISS": 3.0, "TASK": 1.6, "r²SCAN": 1.39}, "against amorphous InGa₃Zn₂O₈": {"in the gap": ["HSE06", "HISS", "TASK", "r²SCAN"]}, "in_HSE06": {"both_charges_can_be_the_lowest": true, "mass_weighted_distortion_angstrom_root_u": 47.9, "note": "The two charges differ in their bonds, so the distortion and any relaxation energy include that rebonding, which may have a barrier.", "from the edges of amorphous InGa₃Zn₂O₈, eV": {"over_valence": 2.37, "under_conduction": 0.49}, "from the edges of amorphous HfO₂, eV": {"over_valence": 1.85, "under_conduction": 3.7}}}, {"charges": "+3/+2", "eV": {"HSE06": 2.53, "HISS": 2.87, "TASK": 2.29, "r²SCAN": 1.65}, "against amorphous InGa₃Zn₂O₈": {"in the gap": ["HSE06", "HISS", "TASK", "r²SCAN"]}, "in_HSE06": {"both_charges_can_be_the_lowest": false, "mass_weighted_distortion_angstrom_root_u": 24.0, "note": "The two charges differ in their bonds, so the distortion and any relaxation energy include that rebonding, which may have a barrier.", "from the edges of amorphous InGa₃Zn₂O₈, eV": {"over_valence": 2.53, "under_conduction": 0.33}, "from the edges of amorphous HfO₂, eV": {"over_valence": 2.01, "under_conduction": 3.54}, "at the fixed atoms of charge +2": {"vertical_level_eV": 1.06, "relaxation_energy_eV": 1.46}}}, {"charges": "+2/+1", "eV": {"HSE06": 2.19, "HISS": 3.3, "TASK": 0.67, "r²SCAN": 1.08}, "against amorphous InGa₃Zn₂O₈": {"in the gap": ["HSE06", "HISS", "TASK", "r²SCAN"]}, "in_HSE06": {"both_charges_can_be_the_lowest": false, "mass_weighted_distortion_angstrom_root_u": 49.4, "note": "The two charges differ in their bonds, so the distortion and any relaxation energy include that rebonding, which may have a barrier.", "from the edges of amorphous InGa₃Zn₂O₈, eV": {"over_valence": 2.19, "under_conduction": 0.67}, "from the edges of amorphous HfO₂, eV": {"over_valence": 1.67, "under_conduction": 3.88}}}, {"charges": "+1/0", "eV": {"HSE06": 3.4, "HISS": 3.83, "TASK": 2.15, "r²SCAN": 2.31}, "against amorphous InGa₃Zn₂O₈": {"over the conduction edge": ["HSE06", "HISS", "r²SCAN"], "in the gap": ["TASK"]}, "in_HSE06": {"both_charges_can_be_the_lowest": false, "mass_weighted_distortion_angstrom_root_u": 32.8, "note": "The two charges differ in their bonds, so the distortion and any relaxation energy include that rebonding, which may have a barrier.", "from the edges of amorphous InGa₃Zn₂O₈, eV": {"over_valence": 3.4, "under_conduction": -0.54}, "from the edges of amorphous HfO₂, eV": {"over_valence": 2.88, "under_conduction": 2.67}, "at the fixed atoms of charge 0": {"vertical_level_eV": 0.32, "relaxation_energy_eV": 3.08}}}, {"charges": "+1/−1", "eV": {"HSE06": 2.7, "HISS": 3.28, "TASK": 1.61, "r²SCAN": 1.74}, "against amorphous InGa₃Zn₂O₈": {"in the gap": ["HSE06", "HISS", "TASK"], "over the conduction edge": ["r²SCAN"]}, "in_HSE06": {"both_charges_can_be_the_lowest": true, "mass_weighted_distortion_angstrom_root_u": 35.0, "note": "The two charges differ in their bonds, so the distortion and any relaxation energy include that rebonding, which may have a barrier.", "from the edges of amorphous InGa₃Zn₂O₈, eV": {"over_valence": 2.7, "under_conduction": 0.16}, "from the edges of amorphous HfO₂, eV": {"over_valence": 2.19, "under_conduction": 3.37}}}, {"charges": "0/−1", "eV": {"HSE06": 2.01, "HISS": 2.73, "TASK": 1.08, "r²SCAN": 1.18}, "against amorphous InGa₃Zn₂O₈": {"in the gap": ["HSE06", "HISS", "TASK", "r²SCAN"]}, "in_HSE06": {"both_charges_can_be_the_lowest": false, "mass_weighted_distortion_angstrom_root_u": 8.1, "note": "The two charges differ in their bonds, so the distortion and any relaxation energy include that rebonding, which may have a barrier.", "from the edges of amorphous InGa₃Zn₂O₈, eV": {"over_valence": 2.01, "under_conduction": 0.85}, "from the edges of amorphous HfO₂, eV": {"over_valence": 1.49, "under_conduction": 4.06}, "at the fixed atoms of charge 0": {"vertical_level_eV": 3.45, "relaxation_energy_eV": 1.44}, "at the fixed atoms of charge −1": {"vertical_level_eV": 0.71, "relaxation_energy_eV": 1.3}, "eV in a cell of twice the area": 2.07}}], "U = E(q+1) + E(q−1) − 2E(q), in eV, by q": {"+4": {"HSE06": 0.26, "HISS": 0.21, "TASK": 1.0, "r²SCAN": 0.31}, "+3": {"HSE06": 0.14, "HISS": 0.04, "TASK": 0.44, "r²SCAN": 0.21}, "+2": {"HSE06": -0.34, "HISS": 0.43, "TASK": -1.63, "r²SCAN": -0.57}, "+1": {"HSE06": 1.21, "HISS": 0.53, "TASK": 1.48, "r²SCAN": 1.22}, "0": {"HSE06": -1.39, "HISS": -1.1, "TASK": -1.07, "r²SCAN": -1.13}}, "charge_states": [{"charge": "+5", "formation_energy_eV": {"HSE06": -7.79, "HISS": -10.53, "r²SCAN": -2.84}, "in_HSE06": {"net_spin_moment_mu_B": 0, "atoms": [{"atom": "N261", "bonds_angstrom": {"O114": 1.202, "O229": 1.307}, "bond_angles_degrees": [112.0], "iao_charge": 0.32}, {"atom": "Ga2", "bonds_angstrom": {"O78": 1.883, "O249": 1.9, "O212": 1.942, "O90": 1.989, "O218": 1.995}, "iao_charge": 1.14, "iao_charge_in_the_clean_stack": 1.06}, {"atom": "O91", "bonds_angstrom": {"Hf147": 1.973, "Hf144": 2.096, "In23": 2.254}, "bond_angles_degrees": [89.2, 131.6, 138.9], "iao_charge": -0.77, "iao_charge_in_the_clean_stack": -0.76}, {"atom": "O195", "bonds_angstrom": {"Ga15": 1.85, "Hf143": 2.038, "Hf144": 2.311}, "bond_angles_degrees": [94.1, 101.4, 102.1], "iao_charge": -0.77, "iao_charge_in_the_clean_stack": -0.8}, {"atom": "Ga8", "bonds_angstrom": {"O253": 1.822, "O235": 1.841, "O119": 1.873, "O112": 1.893}, "bond_angles_degrees": [92.3, 104.3, 107.7, 112.4, 116.7, 121.2], "iao_charge": 1.15, "iao_charge_in_the_clean_stack": 1.08}, {"atom": "O211", "bonds_angstrom": {"Ga29": 1.804, "Zn47": 1.92, "In26": 2.226}, "bond_angles_degrees": [89.8, 116.6, 124.4], "iao_charge": -0.94, "iao_charge_in_the_clean_stack": -0.91}, {"atom": "Ga15", "bonds_angstrom": {"O82": 1.843, "O195": 1.85, "O237": 1.891, "O182": 1.948}, "bond_angles_degrees": [86.8, 89.2, 96.5, 100.7, 127.3, 142.3], "iao_charge": 1.05, "iao_charge_in_the_clean_stack": 1.03}, {"atom": "O218", "bonds_angstrom": {"Ga5": 1.84, "Ga20": 1.854, "Ga2": 1.995}, "bond_angles_degrees": [103.5, 106.2, 129.3], "iao_charge": -0.76, "iao_charge_in_the_clean_stack": -0.78}], "new_bonds_angstrom": {"Ga2–O218": 1.99, "Ga14–O215": 2.29, "Ga33–O197": 1.86, "Ga33–O259": 1.9, "Zn41–O251": 2.02, "Zn42–O69": 2.04, "Zn48–O79": 2.02, "Zn51–O104": 2.01, "Zn58–O63": 2.05, "Zn60–O85": 1.93, "O64–Hf173": 2.01, "O89–Hf174": 2.08, "O114–N261": 1.2, "O136–Hf147": 2.25, "O139–Hf161": 2.15, "Hf147–O257": 2.7, "Hf161–O252": 2.11, "Hf170–O232": 2.22, "Hf171–O255": 2.25, "Hf173–O214": 2.09, "Hf178–O210": 2.28, "O229–N261": 1.31}, "broken_bonds_angstrom": {"Ga2–O91": 3.26, "Ga2–O195": 2.94, "Ga8–O211": 3.05, "Ga15–O218": 2.8, "Ga20–O197": 3.52, "In23–O114": 4.8, "Ga29–O251": 2.96, "Ga33–O114": 3.53, "In34–O209": 2.52, "In39–O181": 2.79, "Zn41–O85": 3.68, "Zn42–O112": 3.93, "Zn43–O69": 3.12, "Zn48–O80": 3.37, "Zn51–O196": 4.25, "Zn57–O193": 2.74, "Zn58–O79": 2.65, "Zn60–O82": 3.37, "O64–Hf180": 3.04, "O89–Hf173": 3.14, "O97–Hf178": 3.06, "O109–Hf147": 3.65, "O114–Hf161": 2.99, "O136–Hf171": 3.67, "O140–Hf179": 2.9, "Hf147–O259": 4.24, "Hf154–O217": 2.91, "Hf159–O214": 3.11, "Hf160–O232": 2.9, "Hf173–O210": 4.0}, "largest_move_of_a_host_atom_angstrom": {"within 5 Å": 2.53, "beyond": 1.53}, "localised_orbitals": [{"eV": 3.18, "spin": "both", "filling": 0.0, "share_on_the_near_atoms": 0.96, "largest_shares": {"N261": 0.48, "O114": 0.26, "O229": 0.13}}], "included_correction_for_periodic_images_eV": 1.37, "near_atoms_angstrom": {"O85": [0.81, -1.3, 1.01], "O114": [-0.97, 0.96, 1.37], "Ga21": [0.24, -1.84, -0.59], "O197": [0.7, -0.61, -1.91], "Ga33": [1.09, 1.16, -1.48], "Zn60": [1.91, 0.18, 1.58], "N261": [-1.65, 0.1, 1.87], "O251": [-1.61, -1.82, -0.96], "O209": [-0.39, 2.22, -1.57], "O104": [-3.0, 1.09, -1.12], "O229": [-1.5, 0.05, 3.17], "Ga19": [-3.11, -0.77, -1.51], "O72": [1.15, 0.33, 3.37], "Ga29": [-0.32, -0.93, -3.47], "Zn41": [-2.62, -2.59, 0.62], "O79": [2.46, 1.41, -2.7], "O82": [3.79, -1.4, -0.73], "O76": [-4.09, -1.43, -0.04], "Hf161": [-0.01, 1.68, 4.11], "In23": [2.7, 3.6, -0.23], "O211": [-0.52, -2.72, -3.59], "O237": [3.04, -3.16, 1.41], "In26": [-1.36, -4.0, -1.97], "Ga20": [3.68, -2.42, -2.32], "Ga15": [4.58, -2.41, 0.59], "O112": [2.38, -3.63, -2.87], "O90": [4.3, 3.59, -1.6], "O91": [4.36, 3.96, 1.25], "O182": [5.41, -1.77, 2.23], "Zn47": [-1.88, -3.35, -4.79], "O212": [3.41, -5.14, -0.55], "Hf147": [-5.22, 2.77, 1.94], "Hf143": [-4.56, -3.64, 2.64], "Hf144": [3.59, -5.12, 1.61], "O218": [5.06, -3.58, -1.9], "Ga8": [1.92, -4.22, -4.61], "O78": [-4.58, 4.63, -0.65], "Ga5": [-4.69, -3.4, -3.25], "O253": [2.13, -2.8, -5.74], "O195": [5.48, -4.0, 0.88], "O119": [0.46, -5.37, -4.76], "Ga2": [5.0, 5.45, -1.58], "O235": [3.12, 5.43, -4.96], "O249": [-5.14, 5.42, -3.27]}}, "higher_forms_without_the_electronic_search": {"HSE06": [{"eV_higher": 0.22, "net_spin_moment_mu_B": 0, "new_bonds_angstrom": {"Ga2–O218": 1.98, "Ga33–O197": 1.85, "Ga33–O259": 1.88, "Zn41–O251": 2.08, "Zn42–O69": 2.04, "Zn48–O79": 2.01, "Zn51–O95": 2.13, "Zn58–O63": 2.03, "Zn60–O85": 1.93, "O64–Hf173": 2.03, "O89–Hf174": 2.13, "O104–N261": 1.4, "O114–N261": 1.16, "O136–Hf147": 2.15, "O139–Hf161": 2.12, "Hf161–O252": 2.24, "Hf170–O232": 2.25, "Hf171–O255": 2.22, "Hf173–O214": 2.19, "Hf178–O210": 2.35}, "broken_bonds_angstrom": {"Ga2–O91": 3.25, "Ga2–O195": 2.86, "Ga8–O211": 3.15, "Ga15–O218": 2.93, "Ga20–O197": 3.55, "In23–O114": 4.89, "Ga29–O251": 2.87, "Ga33–O114": 3.15, "In39–O181": 2.81, "Zn41–O85": 3.66, "Zn42–O112": 4.0, "Zn43–O69": 3.18, "Zn48–O80": 3.41, "Zn51–O114": 3.39, "Zn57–O193": 2.76, "Zn58–O79": 2.57, "Zn60–O82": 3.47, "O64–Hf180": 2.92, "O89–Hf173": 3.18, "O97–Hf178": 3.0, "O109–Hf147": 3.36, "O114–Hf161": 3.87, "O136–Hf171": 3.42, "O140–Hf179": 2.9, "Hf147–O259": 4.1, "Hf159–O214": 3.04, "Hf160–O232": 2.9, "Hf173–O210": 3.73}}], "r²SCAN": [{"eV_higher": 0.24, "net_spin_moment_mu_B": 0, "new_bonds_angstrom": {"Ga2–O218": 2.0, "Ga14–O215": 2.28, "Ga33–O197": 1.85, "Ga33–O259": 1.88, "Zn41–O251": 2.06, "Zn42–O69": 2.05, "Zn48–O79": 2.02, "Zn51–O95": 2.12, "Zn58–O63": 2.02, "Zn60–O85": 1.93, "O64–Hf173": 2.04, "O89–Hf174": 2.13, "O104–N261": 1.66, "O114–N261": 1.13, "O136–Hf147": 2.17, "O139–Hf161": 2.12, "Hf161–O239": 2.81, "Hf161–O252": 2.23, "Hf170–O232": 2.25, "Hf171–O255": 2.22, "Hf173–O214": 2.19, "Hf178–O210": 2.37}, "broken_bonds_angstrom": {"Ga2–O91": 3.25, "Ga2–O195": 2.84, "Ga8–O211": 3.1, "Ga15–O218": 2.87, "Ga20–O197": 3.53, "In23–O114": 4.83, "Ga29–O251": 2.92, "Ga33–O114": 3.21, "In39–O181": 2.78, "Zn41–O85": 3.67, "Zn42–O112": 4.05, "Zn43–O69": 3.18, "Zn48–O80": 3.39, "Zn51–O114": 3.38, "Zn57–O193": 2.77, "Zn58–O79": 2.56, "Zn60–O82": 3.42, "O64–Hf180": 2.89, "O89–Hf173": 3.2, "O97–Hf178": 3.0, "O109–Hf147": 3.38, "O114–Hf161": 3.74, "O136–Hf171": 3.46, "O140–Hf179": 2.86, "Hf147–O259": 4.1, "Hf159–O214": 3.03, "Hf160–O232": 2.85, "Hf173–O210": 3.71}}, {"eV_higher": 0.36, "net_spin_moment_mu_B": 0, "new_bonds_angstrom": {"Ga2–O218": 1.99, "Ga14–O215": 2.2, "Ga33–O197": 1.88, "Ga33–O259": 1.91, "Zn41–O251": 2.07, "Zn42–O69": 2.02, "Zn48–O79": 2.04, "Zn51–O104": 2.02, "Zn57–O190": 2.22, "Zn58–O63": 2.02, "Zn60–O85": 2.25, "O64–Hf173": 2.04, "O85–N261": 1.35, "O89–Hf174": 2.09, "O114–N261": 1.21, "O136–Hf147": 2.16, "O139–Hf161": 2.14, "Hf147–O257": 2.81, "Hf161–O239": 2.8, "Hf161–O252": 2.2, "Hf166–O184": 2.81, "Hf170–O232": 2.19, "Hf171–O255": 2.22, "Hf173–O214": 2.19, "Hf178–O210": 2.31}, "broken_bonds_angstrom": {"Ga2–O91": 3.25, "Ga2–O195": 2.96, "Ga8–O211": 2.95, "Ga15–O218": 2.9, "Ga20–O197": 3.47, "In23–O114": 4.3, "Ga29–O251": 2.97, "Ga33–O114": 2.97, "In39–O181": 2.75, "Zn41–O85": 3.48, "Zn42–O112": 3.97, "Zn43–O69": 3.13, "Zn48–O80": 3.26, "Zn51–O196": 4.21, "Zn57–O85": 3.13, "Zn58–O79": 2.67, "Zn60–O82": 3.47, "O64–Hf180": 2.98, "O89–Hf173": 3.17, "O97–Hf178": 2.98, "O109–Hf147": 3.48, "O114–Hf161": 3.14, "O136–Hf171": 3.53, "O140–Hf179": 2.83, "Hf147–O259": 4.19, "Hf159–O214": 3.06, "Hf160–O232": 2.9, "Hf173–O210": 3.75}}]}}, {"charge": "+4", "formation_energy_eV": {"HSE06": -5.66, "HISS": -7.91, "r²SCAN": -1.71}, "in_HSE06": {"net_spin_moment_mu_B": 1, "atoms": [{"atom": "N261", "bonds_angstrom": {"O114": 1.142}, "iao_charge": 0.13}, {"atom": "O114", "bonds_angstrom": {"N261": 1.142}, "iao_charge": -0.11, "iao_charge_in_the_clean_stack": -0.94}, {"atom": "Ga2", "bonds_angstrom": {"O249": 1.915, "O90": 1.946, "O212": 1.966, "O78": 1.969, "O218": 2.029}, "iao_charge": 1.14, "iao_charge_in_the_clean_stack": 1.06}, {"atom": "O91", "bonds_angstrom": {"Hf147": 1.987, "Hf144": 2.085, "In23": 2.15}, "bond_angles_degrees": [91.4, 128.3, 140.1], "iao_charge": -0.78, "iao_charge_in_the_clean_stack": -0.76}, {"atom": "O195", "bonds_angstrom": {"Ga15": 1.859, "Hf143": 2.048, "Hf144": 2.27}, "bond_angles_degrees": [94.3, 101.6, 102.2], "iao_charge": -0.77, "iao_charge_in_the_clean_stack": -0.8}, {"atom": "Ga8", "bonds_angstrom": {"O253": 1.819, "O235": 1.844, "O119": 1.883, "O112": 1.894}, "bond_angles_degrees": [92.2, 102.8, 109.9, 115.1, 116.1, 118.6], "iao_charge": 1.15, "iao_charge_in_the_clean_stack": 1.08}, {"atom": "O211", "bonds_angstrom": {"Ga29": 1.808, "Zn47": 1.921, "In26": 2.184}, "bond_angles_degrees": [91.2, 115.9, 121.3], "iao_charge": -0.94, "iao_charge_in_the_clean_stack": -0.91}, {"atom": "Ga15", "bonds_angstrom": {"O82": 1.842, "O195": 1.859, "O237": 1.887, "O182": 1.907}, "bond_angles_degrees": [86.9, 89.6, 100.3, 102.0, 127.9, 139.3], "iao_charge": 1.05, "iao_charge_in_the_clean_stack": 1.03}], "new_bonds_angstrom": {"Ga2–O218": 2.03, "Ga33–O197": 1.85, "Ga33–O259": 1.89, "Zn41–O251": 2.04, "Zn42–O69": 2.07, "Zn48–O79": 2.04, "Zn51–O95": 2.13, "Zn58–O63": 2.02, "Zn60–O85": 1.95, "O64–Hf173": 2.09, "O89–Hf174": 2.1, "O114–N261": 1.14, "O120–Hf177": 2.41, "O136–Hf147": 2.22, "O139–Hf161": 2.13, "Hf161–O239": 2.57, "Hf161–O252": 2.28, "Hf166–O184": 2.78, "Hf170–O232": 2.34, "Hf171–O255": 2.18, "Hf173–O214": 2.15, "Hf177–O239": 2.52, "Hf178–O210": 2.29}, "broken_bonds_angstrom": {"Ga2–O91": 3.17, "Ga2–O195": 2.85, "Ga8–O211": 3.04, "Ga15–O218": 2.85, "Ga20–O197": 3.59, "In23–O114": 4.23, "Ga29–O251": 2.93, "Ga33–O114": 2.9, "In39–O181": 2.76, "Zn41–O85": 3.8, "Zn42–O112": 3.99, "Zn43–O69": 3.18, "Zn48–O80": 3.37, "Zn51–O114": 2.99, "Zn57–O193": 2.82, "Zn58–O79": 2.57, "Zn60–O82": 3.47, "O64–Hf180": 2.87, "O89–Hf173": 3.28, "O97–Hf178": 2.99, "O109–Hf147": 3.39, "O114–Hf161": 3.57, "O129–Hf179": 2.92, "O136–Hf171": 3.5, "O140–Hf179": 2.94, "Hf146–O239": 3.12, "Hf147–O259": 4.11, "Hf173–O210": 3.64}, "largest_move_of_a_host_atom_angstrom": {"within 5 Å": 2.31, "beyond": 1.59}, "hirshfeld_spins": {"N261": 0.6, "O114": 0.33}, "hyperfine_couplings_MHz": [{"atom": "O114", "isotope": "O-17", "isotropic": -25.8, "principal_values": [-154.0, 34.0, 42.5]}, {"atom": "N261", "isotope": "N-14", "isotropic": 16.7, "principal_values": [-23.0, -20.8, 94.0]}, {"atom": "O136", "isotope": "O-17", "isotropic": -2.1, "principal_values": [-4.0, -1.3, -1.2]}, {"atom": "O251", "isotope": "O-17", "isotropic": -2.4, "principal_values": [-4.0, -1.6, -1.6]}], "localised_orbitals": [{"eV": 1.37, "spin": "up", "filling": 1.0, "share_on_the_near_atoms": 0.98, "largest_shares": {"N261": 0.56, "O114": 0.37}}, {"eV": 4.41, "spin": "up", "filling": 0.0, "share_on_the_near_atoms": 0.88, "largest_shares": {"N261": 0.51, "O114": 0.28}}, {"eV": 4.78, "spin": "down", "filling": 0.0, "share_on_the_near_atoms": 0.52, "largest_shares": {"N261": 0.28, "O114": 0.15}}, {"eV": 4.9, "spin": "down", "filling": 0.0, "share_on_the_near_atoms": 0.45, "largest_shares": {"N261": 0.24, "O114": 0.13}}], "included_correction_for_periodic_images_eV": 0.81, "near_atoms_angstrom": {"O114": [-0.73, 1.25, 0.69], "O85": [0.82, -1.24, 1.05], "Ga21": [0.22, -1.79, -0.53], "O197": [0.69, -0.61, -1.9], "N261": [-1.76, 0.8, 0.9], "Ga33": [1.15, 1.14, -1.51], "Zn60": [1.93, 0.23, 1.67], "O251": [-1.6, -1.82, -0.98], "O209": [-0.21, 2.31, -1.86], "O104": [-2.98, 0.99, -1.26], "Ga19": [-3.14, -0.81, -1.54], "Ga29": [-0.29, -0.96, -3.46], "O72": [1.28, 0.09, 3.51], "Zn41": [-2.72, -2.57, 0.55], "O229": [-1.56, 0.03, 3.52], "O79": [2.57, 1.34, -2.69], "O82": [3.76, -1.46, -0.75], "O76": [-4.16, -1.4, -0.07], "Hf161": [-0.04, 1.37, 4.19], "In23": [2.72, 3.54, -0.17], "O237": [2.91, -3.22, 1.4], "O211": [-0.49, -2.75, -3.61], "In26": [-1.35, -3.94, -1.99], "Ga15": [4.46, -2.46, 0.64], "O112": [2.35, -3.7, -2.82], "O90": [4.29, 3.56, -1.59], "O91": [4.27, 3.92, 1.27], "O182": [5.34, -1.83, 2.21], "Zn47": [-1.86, -3.35, -4.82], "O212": [3.38, -5.21, -0.52], "Hf147": [-5.33, 2.68, 1.93], "O78": [-4.57, 4.41, -0.4], "Hf144": [3.52, -5.17, 1.65], "Hf143": [-4.62, -3.69, 2.63], "O218": [5.08, -3.67, -1.87], "Ga8": [1.96, -4.26, -4.59], "O253": [2.15, -2.86, -5.74], "O195": [5.36, -4.06, 0.9], "O119": [0.48, -5.4, -4.79], "Ga2": [5.05, 5.35, -1.45], "O235": [3.16, 5.36, -4.85], "O249": [-5.06, 5.35, -3.15]}}, "higher_forms_without_the_electronic_search": {"HSE06": [{"eV_higher": 0.14, "net_spin_moment_mu_B": 1, "new_bonds_angstrom": {"Ga2–O218": 1.99, "Ga14–O215": 2.28, "Ga33–O197": 1.86, "Ga33–O259": 1.89, "Zn41–O251": 2.05, "Zn42–O69": 2.04, "Zn48–O79": 2.02, "Zn51–O104": 2.06, "Zn58–O63": 2.02, "Zn60–O85": 1.93, "O64–Hf173": 2.04, "O89–Hf174": 2.09, "O114–N261": 1.16, "O136–Hf147": 2.18, "O139–Hf161": 2.13, "Hf161–O252": 2.18, "Hf170–O232": 2.23, "Hf171–O255": 2.24, "Hf173–O214": 2.17, "Hf178–O210": 2.37}, "broken_bonds_angstrom": {"Ga2–O91": 3.25, "Ga2–O195": 2.94, "Ga8–O211": 3.03, "Ga15–O218": 2.85, "Ga20–O197": 3.51, "In23–O114": 4.7, "Ga29–O251": 2.93, "Ga33–O114": 3.22, "In39–O181": 2.79, "Zn41–O85": 3.7, "Zn42–O112": 3.91, "Zn43–O69": 3.13, "Zn48–O80": 3.32, "Zn51–O196": 4.11, "Zn57–O193": 2.72, "Zn58–O79": 2.69, "Zn60–O82": 3.36, "O64–Hf180": 2.89, "O89–Hf173": 3.19, "O97–Hf178": 3.01, "O109–Hf147": 3.54, "O114–Hf161": 3.27, "O136–Hf171": 3.56, "O140–Hf179": 2.93, "Hf147–O259": 4.18, "Hf159–O214": 3.05, "Hf160–O232": 2.9, "Hf173–O210": 3.77}}], "r²SCAN": [{"eV_higher": 0.13, "net_spin_moment_mu_B": 1, "new_bonds_angstrom": {"Ga2–O218": 2.0, "Ga14–O215": 2.25, "Ga33–O197": 1.86, "Ga33–O259": 1.89, "Zn41–O251": 2.05, "Zn42–O69": 2.05, "Zn48–O79": 2.02, "Zn51–O104": 2.08, "Zn51–N261": 2.14, "Zn58–O63": 2.01, "Zn60–O85": 1.95, "O64–Hf173": 2.11, "O89–Hf174": 2.08, "O114–N261": 1.14, "O120–Hf177": 2.47, "O136–Hf147": 2.23, "O139–Hf161": 2.14, "Hf161–O239": 2.58, "Hf161–O252": 2.24, "Hf166–O184": 2.8, "Hf170–O232": 2.31, "Hf171–O255": 2.19, "Hf173–O214": 2.14, "Hf177–O239": 2.52, "Hf178–O210": 2.4}, "broken_bonds_angstrom": {"Ga2–O91": 3.21, "Ga2–O195": 2.89, "Ga8–O211": 2.97, "Ga15–O218": 2.85, "Ga20–O197": 3.46, "In23–O114": 5.6, "Ga29–O251": 2.92, "Ga33–O114": 3.91, "In39–O181": 2.77, "Zn41–O85": 3.8, "Zn42–O112": 3.94, "Zn43–O69": 3.14, "Zn48–O80": 3.25, "Zn51–O114": 2.78, "Zn51–O196": 3.96, "Zn57–O193": 2.85, "Zn58–O79": 2.71, "Zn60–O82": 3.4, "O89–Hf173": 3.33, "O97–Hf178": 2.99, "O109–Hf147": 3.48, "O114–Hf161": 3.55, "O129–Hf179": 2.9, "O136–Hf171": 3.61, "O140–Hf179": 2.91, "Hf146–O239": 3.08, "Hf147–O259": 4.16, "Hf173–O210": 3.63}}, {"eV_higher": 1.08, "net_spin_moment_mu_B": 1, "new_bonds_angstrom": {"Ga14–O215": 2.17, "Ga33–O197": 1.88, "Ga33–O259": 1.86, "Zn41–O251": 2.03, "Zn42–O101": 2.13, "Zn48–O79": 1.99, "Zn51–O104": 2.02, "Zn58–O63": 1.96, "Zn60–O85": 1.93, "Zn60–N261": 2.27, "O64–Hf173": 2.14, "O72–Hf168": 2.74, "O78–Hf147": 2.64, "O89–Hf174": 2.11, "O114–N261": 1.16, "O120–Hf177": 2.36, "O136–Hf147": 2.25, "O139–Hf161": 2.13, "Hf161–O239": 2.41, "Hf161–O252": 2.27, "Hf166–O184": 2.68, "Hf170–O232": 2.27, "Hf171–O255": 2.19, "Hf173–O214": 2.27, "Hf177–O239": 2.64}, "broken_bonds_angstrom": {"Ga8–O211": 3.1, "Ga20–O197": 3.11, "In23–O114": 4.33, "Ga29–O251": 2.93, "Ga33–O114": 3.31, "Zn41–O85": 3.51, "Zn42–O112": 3.76, "Zn48–O80": 3.32, "Zn51–O196": 4.05, "Zn58–O79": 2.74, "Zn60–O82": 2.96, "Zn60–O259": 2.88, "O64–Hf180": 3.27, "O89–Hf173": 3.25, "O109–Hf147": 3.49, "O114–Hf161": 3.04, "O136–Hf171": 3.44, "Hf146–O239": 3.2, "Hf147–O259": 4.05, "Hf159–O214": 3.02, "Hf166–O194": 3.07}}, {"eV_higher": 1.78, "net_spin_moment_mu_B": 1, "new_bonds_angstrom": {"Ga33–O197": 1.93, "Ga33–O259": 1.9, "Zn48–O79": 2.04, "Zn51–O104": 2.05, "Zn58–O63": 1.99, "Zn60–N261": 2.28, "O64–Hf173": 2.15, "O89–Hf174": 2.15, "O114–N261": 1.17, "O136–Hf147": 2.21, "O139–Hf161": 2.05, "Hf161–O239": 2.82, "Hf171–O255": 2.32, "Hf173–O214": 2.17}, "broken_bonds_angstrom": {"Ga2–O91": 2.78, "Ga20–O197": 2.46, "In23–O114": 4.59, "Ga33–O114": 3.35, "Zn42–O112": 2.81, "Zn48–O80": 2.93, "Zn51–O114": 2.38, "Zn51–O196": 3.89, "Zn57–O193": 2.64, "Zn58–O79": 2.7, "Zn59–O209": 2.54, "O89–Hf173": 3.3, "O109–Hf147": 3.06, "Hf147–O259": 3.84}}]}}, {"charge": "+3", "formation_energy_eV": {"HSE06": -3.28, "HISS": -5.09, "r²SCAN": -0.27}, "in_HSE06": {"net_spin_moment_mu_B": 2, "atoms": [{"atom": "N261", "bonds_angstrom": {"O114": 1.22, "Zn51": 2.017, "Zn60": 2.131}, "bond_angles_degrees": [103.5, 116.1, 138.6], "iao_charge": -0.47}, {"atom": "O114", "bonds_angstrom": {"N261": 1.22}, "iao_charge": -0.21, "iao_charge_in_the_clean_stack": -0.94}, {"atom": "Ga2", "bonds_angstrom": {"O78": 1.886, "O249": 1.918, "O212": 1.961, "O90": 1.978, "O218": 1.986}, "iao_charge": 1.14, "iao_charge_in_the_clean_stack": 1.06}, {"atom": "O91", "bonds_angstrom": {"Hf147": 1.994, "Hf144": 2.089, "In23": 2.259}, "bond_angles_degrees": [88.5, 131.0, 138.5], "iao_charge": -0.79, "iao_charge_in_the_clean_stack": -0.76}, {"atom": "O195", "bonds_angstrom": {"Ga15": 1.864, "Hf143": 2.05, "Hf144": 2.309}, "bond_angles_degrees": [93.0, 101.5, 101.7], "iao_charge": -0.79, "iao_charge_in_the_clean_stack": -0.8}, {"atom": "Ga8", "bonds_angstrom": {"O253": 1.826, "O235": 1.847, "O119": 1.875, "O112": 1.89}, "bond_angles_degrees": [91.8, 103.6, 107.8, 110.9, 118.4, 121.4], "iao_charge": 1.14, "iao_charge_in_the_clean_stack": 1.08}, {"atom": "O211", "bonds_angstrom": {"Ga29": 1.806, "Zn47": 1.913, "In26": 2.261}, "bond_angles_degrees": [88.3, 115.8, 121.8], "iao_charge": -0.94, "iao_charge_in_the_clean_stack": -0.91}, {"atom": "Ga15", "bonds_angstrom": {"O82": 1.847, "O195": 1.864, "O237": 1.868, "O182": 1.914}, "bond_angles_degrees": [86.2, 90.0, 99.5, 104.4, 128.5, 137.8], "iao_charge": 1.06, "iao_charge_in_the_clean_stack": 1.03}], "new_bonds_angstrom": {"Ga2–O218": 1.99, "Ga14–O215": 2.29, "Ga33–O197": 1.86, "Ga33–O259": 1.9, "Zn41–O251": 2.07, "Zn42–O69": 2.06, "Zn48–O79": 2.0, "Zn51–O104": 2.07, "Zn51–N261": 2.02, "Zn58–O63": 2.01, "Zn60–O85": 1.94, "Zn60–N261": 2.13, "O64–Hf173": 2.13, "O89–Hf174": 2.07, "O114–N261": 1.22, "O120–Hf177": 2.52, "O136–Hf147": 2.24, "O139–Hf161": 2.14, "Hf161–O239": 2.61, "Hf161–O252": 2.24, "Hf170–O232": 2.35, "Hf171–O255": 2.19, "Hf173–O214": 2.14, "Hf177–O239": 2.46, "Hf178–O210": 2.31}, "broken_bonds_angstrom": {"Ga2–O91": 3.17, "Ga2–O195": 2.89, "Ga8–O211": 2.96, "Ga15–O218": 2.88, "Ga20–O197": 3.55, "In23–O114": 5.63, "Ga29–O251": 2.89, "Ga33–O114": 3.76, "In39–O181": 2.79, "Zn41–O85": 3.78, "Zn42–O112": 3.88, "Zn43–O69": 3.14, "Zn48–O80": 3.31, "Zn51–O114": 2.59, "Zn51–O196": 4.14, "Zn57–O193": 2.97, "Zn58–O79": 2.8, "Zn60–O82": 3.78, "Zn60–O109": 3.01, "O89–Hf173": 3.34, "O97–Hf178": 3.03, "O109–Hf147": 3.43, "O114–Hf161": 3.73, "O129–Hf179": 3.0, "O136–Hf171": 3.61, "O140–Hf179": 2.99, "Hf146–O239": 3.08, "Hf147–O259": 4.26, "Hf166–O194": 3.03, "Hf173–O210": 3.65}, "largest_move_of_a_host_atom_angstrom": {"within 5 Å": 3.34, "beyond": 1.53}, "hirshfeld_spins": {"N261": 0.85, "O114": 0.8}, "hyperfine_couplings_MHz": [{"atom": "O114", "isotope": "O-17", "isotropic": -36.7, "principal_values": [-84.2, -65.3, 39.6]}, {"atom": "Zn51", "isotope": "Zn-67", "isotropic": 44.2, "principal_values": [39.4, 41.3, 51.9]}, {"atom": "N261", "isotope": "N-14", "isotropic": 14.6, "principal_values": [-11.8, 20.9, 34.5]}, {"atom": "Zn60", "isotope": "Zn-67", "isotropic": 16.5, "principal_values": [13.0, 13.7, 22.9]}], "localised_orbitals": [{"eV": 0.83, "spin": "up", "filling": 1.0, "share_on_the_near_atoms": 0.95, "largest_shares": {"N261": 0.38, "O114": 0.31, "Zn51": 0.07, "Zn60": 0.06}}, {"eV": 1.4, "spin": "up", "filling": 1.0, "share_on_the_near_atoms": 0.98, "largest_shares": {"N261": 0.5, "O114": 0.35}}, {"eV": 4.16, "spin": "down", "filling": 0.0, "share_on_the_near_atoms": 0.92, "largest_shares": {"O114": 0.35, "N261": 0.28, "Zn51": 0.1, "Zn60": 0.08}}], "included_correction_for_periodic_images_eV": 0.48, "near_atoms_angstrom": {"N261": [-0.63, 0.93, 0.9], "O114": [-1.44, 0.02, 0.99], "O85": [0.95, -1.36, 0.9], "Ga21": [0.24, -1.85, -0.65], "Zn60": [1.37, 0.45, 1.46], "O197": [0.69, -0.6, -1.96], "Ga33": [1.1, 1.17, -1.54], "O251": [-1.59, -1.87, -1.09], "Zn51": [-1.6, 2.33, -0.17], "O209": [-0.35, 2.28, -1.78], "O104": [-2.95, 1.14, -1.21], "Ga19": [-3.07, -0.73, -1.51], "O72": [1.34, 0.1, 3.36], "Ga29": [-0.32, -0.93, -3.52], "Zn41": [-2.61, -2.59, 0.56], "O229": [-1.49, -0.04, 3.62], "O79": [2.47, 1.41, -2.75], "O82": [3.83, -1.43, -0.69], "O76": [-4.01, -1.35, -0.02], "Hf161": [0.01, 1.34, 4.17], "In23": [2.73, 3.6, -0.25], "O211": [-0.48, -2.72, -3.67], "O237": [3.03, -3.21, 1.5], "In26": [-1.36, -3.99, -2.02], "Ga15": [4.53, -2.45, 0.69], "O112": [2.41, -3.64, -2.88], "O90": [4.34, 3.61, -1.62], "O91": [4.43, 3.96, 1.19], "Zn47": [-1.88, -3.34, -4.82], "O212": [3.41, -5.14, -0.53], "O182": [5.47, -1.85, 2.25], "Hf147": [-5.21, 2.72, 1.96], "Hf143": [-4.53, -3.72, 2.65], "O78": [-4.51, 4.62, -0.68], "Hf144": [3.59, -5.18, 1.63], "O218": [5.09, -3.59, -1.89], "Ga8": [1.9, -4.21, -4.6], "O253": [2.12, -2.8, -5.75], "O195": [5.46, -4.05, 0.89], "O119": [0.45, -5.38, -4.76], "Ga2": [5.04, 5.45, -1.54], "O235": [3.11, 5.44, -4.98], "O249": [-5.13, 5.43, -3.28]}}, "higher_forms_without_the_electronic_search": {"r²SCAN": [{"eV_higher": 0.27, "net_spin_moment_mu_B": 2, "new_bonds_angstrom": {"Ga2–O218": 1.98, "Ga14–O215": 2.21, "Ga33–O197": 1.87, "Ga33–O259": 1.9, "Zn41–O251": 2.07, "Zn42–O69": 2.03, "Zn48–O79": 2.01, "Zn51–O104": 2.05, "Zn58–O63": 2.01, "Zn60–O85": 1.92, "Zn60–O114": 2.21, "O64–Hf173": 2.09, "O89–Hf174": 2.07, "O114–N261": 1.29, "O136–Hf147": 2.19, "O139–Hf161": 2.14, "Hf147–O257": 2.58, "Hf161–O252": 2.2, "Hf166–O221": 2.56, "Hf170–O232": 2.27, "Hf171–O255": 2.24, "Hf173–O214": 2.17, "Hf178–O210": 2.37}, "broken_bonds_angstrom": {"Ga2–O91": 3.2, "Ga2–O195": 2.95, "Ga8–O211": 2.89, "Ga15–O218": 2.81, "Ga20–O197": 3.53, "In23–O114": 4.46, "Ga29–O251": 2.91, "Ga33–O114": 2.97, "In39–O181": 2.77, "Zn41–O85": 3.67, "Zn42–O112": 3.89, "Zn43–O69": 3.11, "Zn48–O80": 3.3, "Zn51–O196": 4.29, "Zn57–O193": 2.82, "Zn58–O79": 2.8, "Zn60–O82": 3.71, "Zn60–O109": 2.81, "O89–Hf173": 3.2, "O97–Hf178": 2.99, "O109–Hf147": 3.55, "O114–Hf161": 3.27, "O129–Hf179": 2.91, "O136–Hf171": 3.56, "O140–Hf179": 2.95, "Hf147–O259": 4.31, "Hf159–O214": 2.97, "Hf173–O210": 3.75}}, {"eV_higher": 0.37, "net_spin_moment_mu_B": 0, "new_bonds_angstrom": {"Ga2–O218": 1.98, "Ga14–O215": 2.17, "Ga33–O197": 1.87, "Ga33–O259": 1.9, "Zn41–O251": 2.04, "Zn42–O69": 2.02, "Zn48–O79": 1.99, "Zn51–O104": 2.05, "Zn51–N261": 1.97, "Zn58–O63": 2.01, "Zn60–O85": 1.94, "Zn60–N261": 2.09, "O64–Hf173": 2.15, "O89–Hf174": 2.05, "O114–N261": 1.21, "O120–Hf177": 2.53, "O136–Hf147": 2.23, "O139–Hf161": 2.14, "Hf147–O257": 2.43, "Hf161–O239": 2.62, "Hf161–O252": 2.22, "Hf170–O232": 2.34, "Hf171–O255": 2.18, "Hf173–O214": 2.14, "Hf177–O239": 2.51, "Hf178–O210": 2.41}, "broken_bonds_angstrom": {"Ga2–O91": 3.15, "Ga2–O195": 2.95, "Ga8–O211": 2.95, "Ga15–O218": 2.77, "Ga20–O197": 3.52, "In23–O114": 5.73, "Ga29–O251": 2.96, "Ga33–O114": 3.87, "In39–O181": 2.76, "Zn41–O85": 3.8, "Zn42–O112": 3.91, "Zn43–O69": 3.1, "Zn48–O80": 3.28, "Zn51–O114": 2.62, "Zn51–O196": 4.31, "Zn57–O193": 2.94, "Zn58–O79": 2.84, "Zn60–O82": 3.91, "Zn60–O109": 3.2, "O89–Hf173": 3.29, "O97–Hf178": 3.01, "O109–Hf147": 3.49, "O114–Hf161": 3.73, "O129–Hf179": 2.98, "O136–Hf171": 3.61, "O140–Hf179": 2.99, "Hf146–O239": 2.97, "Hf147–O259": 4.37, "Hf166–O194": 2.98, "Hf173–O210": 3.63}}, {"eV_higher": 0.48, "net_spin_moment_mu_B": 2, "new_bonds_angstrom": {"Ga2–O218": 2.03, "Ga33–O197": 1.89, "Ga33–O259": 1.92, "Ga33–N261": 2.28, "Zn41–O251": 2.07, "Zn42–O69": 2.04, "Zn48–O79": 2.04, "Zn51–O104": 2.07, "Zn58–O63": 2.05, "Zn60–O85": 1.9, "Zn60–N261": 2.33, "O64–Hf173": 2.12, "O89–Hf174": 2.18, "O114–N261": 1.26, "O136–Hf147": 2.19, "O139–Hf161": 2.09, "Hf171–O255": 2.37, "Hf173–O214": 2.21}, "broken_bonds_angstrom": {"Ga2–O91": 3.33, "Ga2–O195": 2.86, "Ga8–O211": 2.95, "Ga15–O218": 2.74, "Ga20–O197": 3.34, "In23–O114": 4.3, "Ga29–O251": 2.85, "Ga33–O114": 3.19, "In39–O181": 2.77, "Zn41–O85": 3.44, "Zn42–O112": 3.9, "Zn43–O69": 3.15, "Zn48–O80": 3.26, "Zn51–O196": 3.95, "Zn58–O79": 2.6, "Zn60–O82": 3.19, "O89–Hf173": 3.32, "O97–Hf178": 2.84, "O109–Hf147": 3.04, "Hf147–O259": 3.76}}, {"eV_higher": 0.6, "net_spin_moment_mu_B": 0, "new_bonds_angstrom": {"Ga2–O218": 2.01, "Ga33–O197": 1.91, "Ga33–O259": 1.92, "Ga33–N261": 2.12, "Zn41–O251": 2.1, "Zn42–O69": 2.04, "Zn48–O79": 2.03, "Zn51–O104": 2.04, "Zn58–O63": 2.05, "Zn60–O85": 1.93, "Zn60–N261": 2.03, "O64–Hf173": 2.11, "O89–Hf174": 2.18, "O114–N261": 1.25, "O136–Hf147": 2.19, "O139–Hf161": 2.06, "Hf171–O255": 2.33, "Hf173–O214": 2.21}, "broken_bonds_angstrom": {"Ga2–O91": 3.3, "Ga2–O195": 2.88, "Ga8–O211": 2.95, "Ga15–O218": 2.86, "Ga20–O197": 3.33, "In23–O114": 4.14, "Ga29–O251": 2.79, "Ga33–O114": 2.97, "In39–O181": 2.78, "Zn41–O85": 2.96, "Zn42–O112": 3.88, "Zn43–O69": 3.13, "Zn48–O80": 3.31, "Zn51–O196": 4.07, "Zn58–O79": 2.59, "Zn60–O82": 3.41, "Zn60–O259": 2.96, "O89–Hf173": 3.31, "O109–Hf147": 3.31, "Hf147–O259": 3.7}}, {"eV_higher": 0.88, "net_spin_moment_mu_B": 2, "new_bonds_angstrom": {"Ga33–O197": 1.91, "Ga33–O259": 1.92, "Ga33–N261": 2.13, "Zn41–O251": 2.03, "Zn42–O101": 2.14, "Zn48–O79": 2.01, "Zn51–O104": 2.08, "Zn58–O63": 1.98, "Zn60–O85": 1.94, "O64–Hf173": 2.16, "O78–Hf147": 2.59, "O89–Hf174": 2.1, "O114–N261": 1.25, "O120–Hf177": 2.42, "O136–Hf147": 2.24, "O139–Hf161": 2.15, "Hf161–O239": 2.5, "Hf161–O252": 2.3, "Hf166–O184": 2.74, "Hf170–O232": 2.32, "Hf171–O255": 2.21, "Hf173–O214": 2.28, "Hf177–O239": 2.57}, "broken_bonds_angstrom": {"Ga2–O91": 2.58, "Ga8–O211": 3.06, "Ga20–O197": 2.97, "In23–O114": 4.27, "Ga29–O251": 2.9, "Ga33–O114": 3.0, "Zn41–O85": 3.74, "Zn42–O112": 3.77, "Zn48–O80": 3.4, "Zn51–O196": 4.06, "Zn58–O79": 2.61, "Zn60–O82": 2.94, "O64–Hf180": 3.19, "O89–Hf173": 3.25, "O109–Hf147": 3.45, "O114–Hf161": 3.12, "O136–Hf171": 3.41, "Hf146–O239": 3.2, "Hf147–O259": 4.04, "Hf159–O214": 3.0, "Hf166–O194": 3.07}}, {"eV_higher": 0.94, "net_spin_moment_mu_B": 2, "new_bonds_angstrom": {"Ga33–O197": 2.01, "Ga33–O259": 1.92, "Ga33–N261": 2.22, "Zn48–O79": 2.05, "Zn51–O104": 2.06, "Zn58–O63": 2.0, "Zn60–N261": 2.32, "O64–Hf173": 2.13, "O89–Hf174": 2.18, "O114–N261": 1.25, "O136–Hf147": 2.26, "O139–Hf161": 2.12, "Hf171–O255": 2.44, "Hf173–O214": 2.2}, "broken_bonds_angstrom": {"Ga2–O91": 2.8, "In23–O114": 4.38, "Ga33–O114": 3.09, "Zn42–O112": 2.59, "Zn48–O80": 3.0, "Zn51–O196": 3.95, "Zn58–O79": 2.71, "Zn59–O209": 2.43, "O89–Hf173": 3.33, "O109–Hf147": 3.01, "Hf147–O259": 3.7}}, {"eV_higher": 1.1, "net_spin_moment_mu_B": 0, "new_bonds_angstrom": {"Ga33–O197": 2.11, "Ga33–O259": 2.0, "Ga33–N261": 2.06, "Zn51–O104": 2.07, "Zn58–O63": 2.11, "Zn60–N261": 2.02, "O64–Hf173": 2.13, "O89–Hf174": 2.19, "O114–N261": 1.24, "O136–Hf147": 2.27, "O139–Hf161": 2.09, "Hf171–O255": 2.44, "Hf173–O214": 2.2}, "broken_bonds_angstrom": {"Ga2–O91": 2.76, "In23–O114": 4.22, "Ga33–O114": 2.9, "Zn51–O196": 3.96, "Zn59–O209": 2.39, "Zn60–O72": 2.3, "O89–Hf173": 3.31, "O109–Hf147": 3.08, "Hf147–O259": 3.61}}, {"eV_higher": 1.53, "net_spin_moment_mu_B": 0, "new_bonds_angstrom": {"Ga30–O66": 2.16, "Ga33–O185": 2.25, "Ga33–O197": 2.04, "Ga33–N261": 2.12, "Zn51–O104": 2.07, "Zn60–N261": 2.0, "O64–Hf173": 2.12, "O89–Hf174": 2.2, "O114–N261": 1.23, "O136–Hf147": 2.56, "O139–Hf161": 2.05, "Hf171–O255": 2.62, "Hf173–O214": 2.2}, "broken_bonds_angstrom": {"In23–O114": 3.98, "Ga33–O114": 2.92, "Zn51–O196": 3.93, "Zn60–O72": 2.75, "O89–Hf173": 3.31, "O109–Hf147": 3.26, "O129–Hf179": 2.91}}, {"eV_higher": 1.87, "net_spin_moment_mu_B": 0, "new_bonds_angstrom": {"Ga33–N261": 2.09, "Zn51–O95": 2.12, "Zn60–N261": 2.07, "O64–Hf173": 2.11, "O72–N261": 1.22, "O89–Hf174": 2.07, "O117–Hf161": 2.02, "O136–Hf147": 2.54, "Hf161–O257": 2.05}, "broken_bonds_angstrom": {"Zn60–O72": 2.78, "O64–Hf180": 2.89, "O72–Hf170": 3.42, "O89–Hf173": 3.13, "O109–Hf147": 3.52, "O117–Hf164": 3.62, "Hf161–O229": 3.68, "Hf174–O257": 3.18}}, {"eV_higher": 2.24, "net_spin_moment_mu_B": 0, "new_bonds_angstrom": {"Ga30–O66": 2.08, "Ga33–O185": 2.03, "Ga33–O197": 2.14, "Ga33–N261": 2.11, "Zn51–O95": 2.23, "O64–Hf173": 2.22, "O114–N261": 1.24, "O137–Hf174": 2.31, "Hf161–N261": 2.33, "Hf171–O255": 2.62, "Hf178–O242": 2.14}, "broken_bonds_angstrom": {"In23–O114": 2.95, "Ga33–O114": 2.68, "Zn51–O114": 2.34, "O89–Hf173": 2.92, "Hf172–O242": 3.47}}]}}, {"charge": "+2", "formation_energy_eV": {"HSE06": -0.75, "HISS": -2.22, "r²SCAN": 1.38}, "in_HSE06": {"net_spin_moment_mu_B": 1, "atoms": [{"atom": "N261", "bonds_angstrom": {"O114": 1.335, "Zn51": 1.881, "Zn60": 1.986}, "bond_angles_degrees": [94.2, 105.4, 159.6], "iao_charge": -0.67}, {"atom": "Ga2", "bonds_angstrom": {"O249": 1.885, "O78": 1.886, "O90": 1.941, "O212": 1.965, "O218": 1.997}, "iao_charge": 1.12, "iao_charge_in_the_clean_stack": 1.06}, {"atom": "O91", "bonds_angstrom": {"Hf147": 2.01, "Hf144": 2.036, "In23": 2.407}, "bond_angles_degrees": [86.3, 129.7, 140.3], "iao_charge": -0.79, "iao_charge_in_the_clean_stack": -0.76}, {"atom": "O195", "bonds_angstrom": {"Ga15": 1.878, "Ga11": 1.945, "Hf143": 2.128, "Hf144": 2.746}, "bond_angles_degrees": [83.2, 93.5, 96.0, 99.6, 112.6, 158.4], "iao_charge": -0.79, "iao_charge_in_the_clean_stack": -0.8}, {"atom": "Ga5", "bonds_angstrom": {"O105": 1.802, "O218": 1.831, "O260": 1.857, "O250": 1.963}, "bond_angles_degrees": [97.3, 99.0, 106.9, 111.1, 112.9, 127.4], "iao_charge": 1.09, "iao_charge_in_the_clean_stack": 1.08}, {"atom": "O249", "bonds_angstrom": {"Ga2": 1.885, "Ga3": 1.925, "Zn42": 1.943}, "bond_angles_degrees": [108.5, 121.7, 129.2], "iao_charge": -0.91, "iao_charge_in_the_clean_stack": -0.88}, {"atom": "Ga8", "bonds_angstrom": {"O253": 1.83, "O235": 1.845, "O119": 1.866, "O112": 1.888}, "bond_angles_degrees": [91.0, 105.0, 107.0, 111.6, 119.4, 120.5], "iao_charge": 1.15, "iao_charge_in_the_clean_stack": 1.08}, {"atom": "O211", "bonds_angstrom": {"Ga29": 1.802, "Zn47": 1.898, "In26": 2.278}, "bond_angles_degrees": [89.4, 119.1, 120.8], "iao_charge": -0.96, "iao_charge_in_the_clean_stack": -0.91}], "new_bonds_angstrom": {"Ga2–O218": 2.0, "Ga11–O195": 1.94, "Ga33–O197": 1.94, "Ga33–O259": 1.94, "Zn41–O251": 2.06, "Zn42–O69": 2.05, "Zn48–O79": 2.0, "Zn51–O104": 2.05, "Zn51–N261": 1.88, "Zn58–O63": 2.03, "Zn60–O85": 1.95, "Zn60–N261": 1.99, "O64–Hf173": 2.03, "O89–Hf174": 2.05, "O114–N261": 1.34, "O120–Hf177": 2.38, "O136–Hf147": 2.2, "O139–Hf161": 2.13, "Hf147–O257": 2.12, "Hf161–O252": 2.19, "Hf166–O184": 2.47, "Hf170–O232": 2.19, "Hf171–O255": 2.17, "Hf172–O223": 2.8, "Hf173–O214": 2.16, "Hf178–O210": 2.26}, "broken_bonds_angstrom": {"Ga2–O91": 3.28, "Ga2–O195": 3.09, "Ga5–O249": 2.33, "Ga8–O211": 3.04, "Ga11–O257": 2.81, "Ga15–O218": 2.83, "Ga20–O197": 3.13, "In23–O114": 4.36, "Ga29–O251": 2.89, "In39–O181": 2.71, "Zn41–O85": 3.61, "Zn42–O112": 3.95, "Zn43–O69": 3.03, "Zn48–O80": 3.35, "Zn51–O114": 2.58, "Zn51–O196": 5.27, "Zn51–O209": 3.68, "Zn57–O193": 2.85, "Zn58–O79": 2.58, "Zn60–O82": 3.92, "Zn60–O109": 3.07, "O64–Hf180": 2.95, "O89–Hf173": 3.04, "O97–Hf178": 3.24, "O109–Hf147": 3.38, "O114–Hf161": 4.58, "O127–Hf163": 3.24, "O129–Hf179": 3.09, "O136–Hf171": 3.38, "O140–Hf179": 3.3, "Hf147–O259": 4.26, "Hf154–O217": 3.05, "Hf159–O214": 2.95, "Hf160–O232": 3.2, "Hf163–O223": 2.94, "Hf173–O210": 3.71}, "largest_move_of_a_host_atom_angstrom": {"within 5 Å": 3.02, "beyond": 1.61}, "hirshfeld_spins": {"N261": 0.62, "O114": 0.24}, "hyperfine_couplings_MHz": [{"atom": "O114", "isotope": "O-17", "isotropic": -25.3, "principal_values": [-112.5, 16.7, 19.8]}, {"atom": "N261", "isotope": "N-14", "isotropic": 31.8, "principal_values": [-5.7, -2.8, 104.0]}, {"atom": "Ga33", "isotope": "Ga-69", "isotropic": 73.8, "principal_values": [66.0, 66.9, 88.6]}, {"atom": "Zn51", "isotope": "Zn-67", "isotropic": -43.9, "principal_values": [-47.7, -44.5, -39.4]}], "localised_orbitals": [{"eV": 1.33, "spin": "up", "filling": 1.0, "share_on_the_near_atoms": 0.95, "largest_shares": {"N261": 0.44, "O114": 0.3}}, {"eV": 1.41, "spin": "up", "filling": 1.0, "share_on_the_near_atoms": 0.96, "largest_shares": {"N261": 0.37, "O114": 0.36, "Zn51": 0.07}}, {"eV": 1.68, "spin": "down", "filling": 1.0, "share_on_the_near_atoms": 0.96, "largest_shares": {"O114": 0.34, "N261": 0.33, "Zn51": 0.1, "Zn60": 0.07}}, {"eV": 4.87, "spin": "down", "filling": 0.0, "share_on_the_near_atoms": 0.9, "largest_shares": {"N261": 0.5, "O114": 0.18, "Zn51": 0.08}}], "included_correction_for_periodic_images_eV": -0.05, "near_atoms_angstrom": {"O114": [-0.43, 0.42, -0.42], "N261": [-0.53, 1.1, 0.72], "Zn60": [1.2, 0.44, 1.44], "Ga21": [0.28, -1.8, -0.64], "O85": [0.91, -1.43, 0.98], "Ga33": [1.07, 1.01, -1.59], "O197": [0.95, -0.85, -2.12], "O251": [-1.56, -1.9, -1.06], "Zn51": [-2.24, 1.88, 0.69], "O209": [-0.11, 2.19, -2.29], "O104": [-3.0, 1.14, -1.06], "Ga19": [-3.01, -0.72, -1.49], "O72": [1.16, 0.15, 3.36], "Zn41": [-2.51, -2.52, 0.66], "Ga29": [-0.28, -1.04, -3.5], "O229": [-1.68, 0.1, 3.47], "O79": [2.59, 1.26, -2.73], "O76": [-3.93, -1.33, 0.04], "Hf161": [-0.2, 1.44, 4.04], "In23": [2.62, 3.53, -0.35], "O211": [-0.54, -2.82, -3.66], "In26": [-1.38, -4.03, -1.93], "Ga15": [4.55, -2.53, 0.61], "O112": [2.39, -3.67, -2.91], "O250": [-4.19, -1.54, -2.8], "O90": [4.3, 3.55, -1.64], "O91": [4.4, 3.96, 1.22], "O105": [-3.06, -4.08, -3.31], "Zn47": [-1.95, -3.45, -4.76], "O212": [3.39, -5.18, -0.54], "Hf147": [-5.3, 2.67, 2.06], "Hf143": [-4.54, -3.58, 2.76], "Ga11": [-3.83, -5.2, 0.38], "O218": [5.02, -3.64, -1.95], "Hf144": [3.45, -5.29, 1.62], "O78": [-4.56, 4.7, -0.79], "Ga8": [1.95, -4.26, -4.65], "Ga5": [-4.71, -3.38, -3.25], "O195": [-5.28, -3.98, 0.81], "O253": [2.18, -2.83, -5.78], "Ga3": [-3.32, 4.84, -3.48], "O119": [0.52, -5.43, -4.89], "Ga2": [4.93, 5.39, -1.69], "O235": [3.16, 5.39, -5.01], "O260": [-5.41, -3.48, -4.97], "O249": [-5.18, 5.35, -3.35], "Zn42": [5.09, -5.49, -5.14]}}, "higher_forms_without_the_electronic_search": {"HSE06": [{"eV_higher": 0.1, "net_spin_moment_mu_B": 1, "new_bonds_angstrom": {"Ga2–O218": 1.97, "Ga11–O195": 1.93, "Ga21–O114": 2.04, "Ga33–O197": 1.84, "Ga33–O259": 1.9, "Zn41–O114": 2.06, "Zn42–O69": 2.04, "Zn48–O79": 2.01, "Zn51–O104": 2.02, "Zn51–N261": 1.91, "Zn58–O63": 2.02, "Zn60–O85": 1.92, "Zn60–N261": 2.03, "O64–Hf173": 2.05, "O89–Hf174": 2.05, "O114–N261": 1.34, "O120–Hf177": 2.34, "O136–Hf147": 2.23, "O139–Hf161": 2.14, "Hf147–O257": 2.13, "Hf161–O252": 2.18, "Hf166–O184": 2.54, "Hf170–O232": 2.22, "Hf171–O255": 2.18, "Hf173–O214": 2.16, "Hf178–O210": 2.3}, "broken_bonds_angstrom": {"Ga2–O91": 3.26, "Ga2–O195": 3.07, "Ga8–O211": 2.8, "Ga11–O257": 3.05, "Ga15–O218": 2.86, "Ga20–O197": 3.45, "In23–O114": 5.93, "Ga33–O114": 3.83, "In39–O181": 2.74, "Zn41–O85": 4.14, "Zn42–O112": 3.95, "Zn43–O69": 3.05, "Zn48–O80": 3.28, "Zn51–O114": 2.76, "Zn51–O196": 5.38, "Zn51–O209": 3.42, "Zn57–O193": 3.08, "Zn58–O79": 2.6, "Zn60–O82": 3.93, "Zn60–O109": 3.14, "O89–Hf173": 3.19, "O97–Hf178": 3.21, "O109–Hf147": 3.46, "O114–Hf161": 4.06, "O127–Hf163": 3.16, "O129–Hf179": 3.03, "O136–Hf171": 3.42, "O140–Hf179": 3.25, "Hf147–O259": 4.28, "Hf154–O217": 2.96, "Hf159–O214": 2.92, "Hf160–O232": 3.13, "Hf173–O210": 3.75}}], "r²SCAN": [{"eV_higher": 0.07, "net_spin_moment_mu_B": 1, "new_bonds_angstrom": {"Ga2–O218": 1.97, "Ga11–O195": 1.93, "Ga21–O114": 2.04, "Ga33–O197": 1.85, "Ga33–O259": 1.91, "Zn41–O114": 2.04, "Zn42–O69": 2.03, "Zn48–O79": 2.02, "Zn51–O104": 2.02, "Zn51–N261": 1.9, "Zn58–O63": 2.01, "Zn60–O85": 1.92, "Zn60–N261": 2.03, "O64–Hf173": 2.07, "O89–Hf174": 2.05, "O114–N261": 1.36, "O120–Hf177": 2.36, "O136–Hf147": 2.24, "O139–Hf161": 2.14, "Hf147–O257": 2.13, "Hf161–O252": 2.19, "Hf166–O184": 2.59, "Hf170–O232": 2.24, "Hf171–O255": 2.18, "Hf173–O214": 2.16, "Hf178–O210": 2.32}, "broken_bonds_angstrom": {"Ga2–O91": 3.25, "Ga2–O195": 3.06, "Ga8–O211": 2.74, "Ga11–O257": 3.07, "Ga15–O218": 2.84, "Ga20–O197": 3.4, "In23–O114": 5.94, "Ga33–O114": 3.83, "In39–O181": 2.73, "Zn41–O85": 4.17, "Zn42–O112": 3.97, "Zn43–O69": 3.03, "Zn48–O80": 3.24, "Zn51–O114": 2.77, "Zn51–O196": 5.4, "Zn51–O209": 3.41, "Zn57–O193": 3.07, "Zn58–O79": 2.58, "Zn60–O82": 3.94, "Zn60–O109": 3.11, "O89–Hf173": 3.19, "O97–Hf178": 3.19, "O109–Hf147": 3.47, "O114–Hf161": 4.05, "O127–Hf163": 3.11, "O129–Hf179": 3.02, "O136–Hf171": 3.41, "O140–Hf179": 3.22, "Hf147–O259": 4.26, "Hf154–O217": 2.91, "Hf159–O214": 2.9, "Hf160–O232": 3.07, "Hf166–O194": 2.97, "Hf173–O210": 3.75}}, {"eV_higher": 0.23, "net_spin_moment_mu_B": 1, "new_bonds_angstrom": {"Ga30–O66": 2.15, "Ga33–O185": 2.22, "Ga33–O197": 2.12, "Ga33–N261": 1.99, "Zn51–O104": 2.08, "Zn60–N261": 2.0, "O64–Hf173": 2.11, "O89–Hf174": 2.22, "O114–N261": 1.35, "O136–Hf147": 2.5, "Hf173–O214": 2.35}, "broken_bonds_angstrom": {"In23–O114": 4.14, "Ga33–O114": 2.84, "Zn51–O196": 3.86, "Zn60–O72": 2.9, "O89–Hf173": 3.26, "O109–Hf147": 3.26, "O129–Hf179": 2.88}}, {"eV_higher": 0.29, "net_spin_moment_mu_B": 1, "new_bonds_angstrom": {"Ga21–N261": 2.11, "Ga33–O259": 1.97, "Ga33–N261": 1.91, "Zn51–O104": 2.07, "Zn58–O63": 2.12, "O64–Hf173": 2.11, "O89–Hf174": 2.21, "O114–N261": 1.35, "O136–Hf147": 2.23, "Hf173–O214": 2.38}, "broken_bonds_angstrom": {"Ga2–O91": 2.81, "In23–O114": 4.49, "Ga33–O114": 2.71, "Zn51–O196": 3.92, "Zn59–O209": 2.41, "O89–Hf173": 3.23, "Hf147–O259": 3.53}}, {"eV_higher": 0.76, "net_spin_moment_mu_B": 1, "new_bonds_angstrom": {"Ga2–O218": 1.96, "Ga11–O195": 1.98, "Ga21–N261": 2.22, "Ga33–O197": 1.89, "Ga33–O259": 2.03, "Zn42–O69": 2.04, "Zn48–O79": 2.01, "Zn51–O104": 2.04, "Zn51–N261": 1.92, "Zn58–O63": 2.02, "Zn60–O114": 1.95, "Zn60–O137": 2.14, "O64–Hf173": 2.08, "O89–Hf174": 2.05, "O114–N261": 1.38, "O120–Hf177": 2.41, "O136–Hf147": 2.24, "O139–Hf161": 2.14, "Hf147–O257": 2.14, "Hf161–O239": 2.71, "Hf161–O252": 2.22, "Hf166–O184": 2.68, "Hf170–O232": 2.21, "Hf171–O255": 2.17, "Hf173–O214": 2.17, "Hf178–O210": 2.29}, "broken_bonds_angstrom": {"Ga2–O91": 3.29, "Ga2–O195": 3.06, "Ga8–O211": 2.65, "Ga11–O257": 3.2, "Ga15–O218": 2.93, "Ga20–O197": 3.33, "In23–O114": 3.7, "In39–O181": 2.71, "Zn42–O112": 3.87, "Zn43–O69": 3.04, "Zn48–O80": 3.34, "Zn51–O114": 2.55, "Zn51–O196": 5.57, "Zn51–O209": 3.65, "Zn57–O193": 2.66, "Zn58–O79": 2.54, "Zn60–O82": 4.01, "Zn60–O109": 2.73, "O89–Hf173": 3.26, "O97–Hf178": 3.08, "O109–Hf147": 3.47, "O114–Hf161": 3.75, "O129–Hf179": 3.02, "O136–Hf171": 3.4, "O140–Hf179": 3.18, "Hf147–O259": 3.99, "Hf160–O232": 2.86, "Hf173–O210": 3.74}}, {"eV_higher": 0.79, "net_spin_moment_mu_B": 1, "new_bonds_angstrom": {"Ga2–O218": 2.05, "Ga21–N261": 2.16, "Ga33–O197": 1.97, "Ga33–O259": 1.99, "Ga33–N261": 1.96, "Zn41–O251": 2.12, "Zn42–O69": 2.05, "Zn48–O79": 2.04, "Zn51–O104": 2.13, "Zn58–O63": 2.04, "Zn60–O85": 1.88, "O64–Hf173": 2.11, "O89–Hf174": 2.2, "O114–N261": 1.36, "O136–Hf147": 2.17, "Hf171–O255": 2.42, "Hf173–O214": 2.3}, "broken_bonds_angstrom": {"Ga2–O91": 3.34, "Ga2–O195": 2.84, "Ga8–O211": 2.84, "Ga15–O218": 2.67, "Ga20–O197": 3.13, "In23–O114": 4.28, "Ga29–O251": 2.85, "Ga33–O114": 2.85, "In39–O181": 2.77, "Zn41–O85": 3.61, "Zn42–O112": 3.88, "Zn43–O69": 3.15, "Zn48–O80": 3.28, "Zn51–O196": 3.86, "Zn58–O79": 2.6, "Zn60–O82": 2.99, "O89–Hf173": 3.29, "Hf147–O259": 3.7}}, {"eV_higher": 0.88, "net_spin_moment_mu_B": 1, "new_bonds_angstrom": {"Ga33–O197": 2.02, "Ga33–N261": 1.93, "O114–N261": 1.36, "Hf161–N261": 2.2, "Hf178–O242": 2.63}, "broken_bonds_angstrom": {"In23–O114": 3.0, "Ga33–O114": 2.61, "Zn42–O112": 2.52}}, {"eV_higher": 0.94, "net_spin_moment_mu_B": 1, "new_bonds_angstrom": {"Ga30–O66": 2.13, "Ga33–O185": 2.11, "Ga33–O197": 2.24, "Ga33–N261": 1.98, "O64–Hf173": 2.27, "O114–N261": 1.37, "O137–Hf174": 2.3, "Hf171–O255": 2.63, "Hf178–O242": 2.14}, "broken_bonds_angstrom": {"In23–O114": 2.98, "Ga33–O114": 2.61, "O89–Hf173": 2.92, "Hf172–O242": 3.46}}, {"eV_higher": 1.1, "net_spin_moment_mu_B": 1, "new_bonds_angstrom": {"Ga2–O218": 1.98, "Ga11–O195": 1.93, "Ga15–O76": 2.18, "Ga21–O114": 2.04, "Ga33–O197": 1.85, "Ga33–O259": 1.91, "Zn41–O114": 1.99, "Zn42–O69": 2.02, "Zn48–O79": 2.02, "Zn51–O104": 2.14, "Zn51–N261": 1.96, "Zn55–N261": 2.03, "Zn58–O63": 1.99, "Zn60–O85": 1.88, "O64–Hf173": 2.1, "O89–Hf174": 2.05, "O114–N261": 1.36, "O136–Hf147": 2.19, "O139–Hf161": 2.16, "Hf147–O257": 2.18, "Hf161–O252": 2.23, "Hf170–O232": 2.25, "Hf171–O255": 2.29, "Hf173–O214": 2.17, "Hf178–O210": 2.36}, "broken_bonds_angstrom": {"Ga2–O91": 3.23, "Ga2–O195": 3.06, "Ga8–O211": 2.63, "Ga11–O257": 2.95, "Ga15–O218": 2.75, "Ga20–O197": 3.46, "In23–O114": 6.14, "Ga33–O114": 3.91, "In39–O181": 2.72, "Zn41–O85": 4.01, "Zn42–O112": 3.93, "Zn43–O69": 3.08, "Zn48–O80": 3.31, "Zn51–O114": 3.08, "Zn51–O196": 4.53, "Zn55–O182": 2.75, "Zn57–O193": 2.57, "Zn58–O79": 2.76, "Zn60–O82": 3.37, "O89–Hf173": 3.18, "O97–Hf178": 3.01, "O109–Hf147": 3.6, "O114–Hf161": 4.13, "O136–Hf171": 3.25, "O140–Hf179": 3.0, "Hf147–O259": 4.25, "Hf173–O210": 3.86}}]}}, {"charge": "+1", "formation_energy_eV": {"HSE06": 1.44, "HISS": 1.08, "r²SCAN": 2.46}, "in_HSE06": {"net_spin_moment_mu_B": 0, "atoms": [{"atom": "N261", "bonds_angstrom": {"O114": 1.441, "Ga33": 1.884, "Zn60": 1.986, "Ga21": 2.039}, "bond_angles_degrees": [99.3, 101.5, 109.0, 111.3, 116.2, 117.7], "iao_charge": -0.65}, {"atom": "In23", "bonds_angstrom": {"O259": 2.116, "O90": 2.165, "O113": 2.191, "O196": 2.195, "O212": 2.263, "O91": 2.41}, "iao_charge": 1.21, "iao_charge_in_the_clean_stack": 1.18}, {"atom": "O114", "bonds_angstrom": {"N261": 1.441, "Hf161": 2.007, "Zn51": 2.028}, "bond_angles_degrees": [110.4, 117.3, 128.0], "iao_charge": -0.6, "iao_charge_in_the_clean_stack": -0.94}, {"atom": "Ga33", "bonds_angstrom": {"O79": 1.819, "O209": 1.857, "N261": 1.884, "O197": 2.037}, "bond_angles_degrees": [83.2, 96.4, 106.2, 107.6, 129.4, 137.4], "iao_charge": 0.97, "iao_charge_in_the_clean_stack": 1.03}, {"atom": "Zn51", "bonds_angstrom": {"O257": 1.899, "O209": 1.964, "O114": 2.028, "O104": 2.081}, "bond_angles_degrees": [85.1, 96.9, 97.4, 109.5, 118.5, 140.4], "iao_charge": 1.5, "iao_charge_in_the_clean_stack": 1.54}, {"atom": "O196", "bonds_angstrom": {"Ga12": 1.84, "In34": 2.085, "In23": 2.195}, "bond_angles_degrees": [97.9, 125.1, 136.9], "iao_charge": -0.81, "iao_charge_in_the_clean_stack": -0.9}, {"atom": "Zn60", "bonds_angstrom": {"O109": 1.904, "N261": 1.986, "O82": 2.06, "O259": 2.063}, "bond_angles_degrees": [91.8, 96.9, 98.3, 98.8, 111.7, 146.0], "iao_charge": 1.48, "iao_charge_in_the_clean_stack": 1.51}, {"atom": "O72", "bonds_angstrom": {"Hf161": 1.927, "Hf170": 2.01}, "bond_angles_degrees": [105.4], "iao_charge": -0.76, "iao_charge_in_the_clean_stack": -0.88}], "new_bonds_angstrom": {"Ga21–N261": 2.04, "Ga33–O197": 2.04, "Ga33–N261": 1.88, "Zn51–O104": 2.08, "Zn60–N261": 1.99, "O64–Hf173": 2.11, "O89–Hf174": 2.24, "O114–N261": 1.44, "O136–Hf147": 2.55, "Hf173–O214": 2.36}, "broken_bonds_angstrom": {"In23–O114": 4.35, "Ga33–O114": 2.76, "Zn51–O196": 3.9, "Zn60–O72": 2.95, "O89–Hf173": 3.25, "O109–Hf147": 3.25}, "largest_move_of_a_host_atom_angstrom": {"within 5 Å": 1.96, "beyond": 0.96}, "localised_orbitals": [{"eV": 0.57, "spin": "both", "filling": 1.0, "share_on_the_near_atoms": 0.87, "largest_shares": {"N261": 0.35, "O114": 0.19, "O85": 0.07, "O259": 0.06}}], "included_correction_for_periodic_images_eV": 0.07, "near_atoms_angstrom": {"N261": [0.78, 0.17, 0.07], "O114": [-0.3, 0.86, 0.73], "Ga21": [0.42, -1.76, -0.46], "Ga33": [1.12, 0.9, -1.63], "O251": [-1.09, -1.64, -1.65], "O85": [-0.01, -2.27, 1.23], "Zn51": [-1.17, 2.39, -0.28], "Zn60": [2.5, 0.0, 1.05], "O197": [1.4, -1.05, -2.14], "O209": [-0.14, 2.23, -1.94], "Hf161": [-0.64, 1.03, 2.7], "Ga19": [-2.69, -0.64, -1.48], "O104": [-2.61, 1.26, -1.26], "O76": [-3.09, -1.24, 0.2], "Zn41": [-1.91, -2.59, 1.04], "O72": [0.72, -0.13, 3.4], "O82": [3.55, -0.95, -0.44], "O229": [-2.0, -0.39, 3.23], "O259": [3.33, 1.82, 0.57], "O79": [2.69, 1.51, -2.34], "O257": [-1.75, 3.71, 0.96], "O109": [3.33, -0.24, 2.75], "In23": [2.86, 3.63, -0.42], "Hf170": [2.21, 1.08, 3.99], "O113": [1.97, 4.52, 1.37], "In34": [0.17, 4.0, -3.34], "O196": [1.59, 4.59, -1.93], "Ga12": [2.07, -4.66, -1.59], "O90": [4.73, 3.65, -1.5], "O212": [3.48, -5.2, -0.58], "O91": [4.65, 4.14, 1.11]}}, "higher_forms_without_the_electronic_search": {"r²SCAN": [{"eV_higher": 0.27, "net_spin_moment_mu_B": 0, "new_bonds_angstrom": {"Ga21–N261": 1.95, "Ga33–O197": 2.24, "Ga33–O259": 2.0, "Ga33–N261": 1.92, "Zn48–O79": 2.06, "Zn51–O104": 2.06, "Zn58–O63": 2.01, "Zn60–N261": 1.98, "O64–Hf173": 2.12, "O89–Hf174": 2.23, "O114–N261": 1.47, "O136–Hf147": 2.3, "Hf173–O214": 2.34}, "broken_bonds_angstrom": {"Ga2–O91": 2.76, "In23–O114": 4.46, "Ga33–O114": 2.8, "Zn48–O80": 3.09, "Zn51–O196": 4.01, "Zn58–O79": 2.67, "Zn59–O209": 2.37, "Zn60–O72": 2.61, "O89–Hf173": 3.27, "O109–Hf147": 3.15, "Hf147–O259": 3.43}}, {"eV_higher": 0.61, "net_spin_moment_mu_B": 0, "new_bonds_angstrom": {"Ga21–N261": 1.85, "Ga33–O259": 1.95, "Ga33–N261": 1.91, "Zn51–O104": 2.09, "Zn58–O63": 2.22, "Zn60–N261": 2.11, "O64–Hf173": 2.11, "O89–Hf174": 2.24, "O136–Hf147": 2.26, "Hf171–O255": 2.55, "Hf173–O214": 2.45, "O197–N261": 1.5}, "broken_bonds_angstrom": {"Ga2–O91": 2.8, "Ga21–O197": 2.45, "In23–O114": 4.09, "Zn51–O196": 4.02, "Zn60–O72": 2.98, "O89–Hf173": 3.22, "O109–Hf147": 3.13, "Hf147–O259": 3.34}}, {"eV_higher": 0.71, "net_spin_moment_mu_B": 0, "new_bonds_angstrom": {"Ga33–O197": 2.01, "Ga33–N261": 1.89, "Zn51–O104": 2.06, "Zn60–N261": 2.01, "O64–Hf173": 2.1, "O89–Hf174": 2.24, "O114–N261": 1.56, "O136–Hf147": 2.69, "Hf161–N261": 2.3}, "broken_bonds_angstrom": {"In23–O114": 4.67, "Ga33–O114": 2.54, "Zn51–O196": 3.98, "Zn60–O72": 2.64, "O89–Hf173": 3.05, "O109–Hf147": 3.21}}, {"eV_higher": 0.84, "net_spin_moment_mu_B": 0, "new_bonds_angstrom": {"Ga21–N261": 1.98, "Ga33–N261": 1.9, "Zn51–O95": 2.14, "Zn60–N261": 1.99, "O64–Hf173": 2.16, "O72–N261": 1.44, "O89–Hf174": 2.12, "O117–Hf161": 2.29, "O136–Hf147": 2.64, "Hf161–O257": 2.13}, "broken_bonds_angstrom": {"In28–O90": 2.81, "Zn60–O72": 2.83, "O72–Hf170": 3.95, "O89–Hf173": 3.13, "O109–Hf147": 3.55, "O117–Hf164": 3.67, "Hf161–O229": 3.48, "Hf174–O257": 3.09}}, {"eV_higher": 0.95, "net_spin_moment_mu_B": 0, "new_bonds_angstrom": {"Ga33–O197": 2.03, "Ga33–N261": 1.9, "Zn51–O104": 2.19, "Zn60–N261": 2.05, "O64–Hf173": 2.13, "O89–Hf174": 2.25, "O114–N261": 1.54, "O136–Hf147": 2.77, "Hf161–N261": 2.23}, "broken_bonds_angstrom": {"In23–O114": 2.85, "Ga33–O114": 2.5, "Zn51–O196": 3.55, "Zn60–O72": 2.6, "O89–Hf173": 2.96, "O109–Hf147": 3.19}}, {"eV_higher": 1.02, "net_spin_moment_mu_B": 0, "new_bonds_angstrom": {"Ga21–O114": 2.17, "Ga30–O66": 2.24, "Ga33–O197": 2.03, "Zn51–O104": 2.16, "Zn51–N261": 1.92, "Zn60–O114": 2.05, "O64–Hf173": 2.13, "O89–Hf174": 2.23, "O114–N261": 1.46, "O136–Hf147": 2.48, "Hf161–N261": 1.97, "Hf173–O214": 2.41}, "broken_bonds_angstrom": {"In23–O114": 3.96, "Zn51–O114": 2.87, "Zn51–O196": 3.96, "Zn60–O72": 2.88, "O89–Hf173": 3.24, "O109–Hf147": 3.22, "O114–Hf161": 3.15, "O129–Hf179": 2.86}}, {"eV_higher": 1.16, "net_spin_moment_mu_B": 0, "new_bonds_angstrom": {"Ga2–O218": 1.99, "Ga11–O195": 1.91, "Ga21–O114": 1.96, "Ga33–O197": 1.91, "Ga33–O259": 1.97, "Ga33–N261": 2.1, "Zn41–O114": 2.09, "Zn42–O69": 2.05, "Zn48–O79": 2.02, "Zn51–O104": 2.05, "Zn51–N261": 1.9, "Zn58–O63": 2.12, "Zn60–O85": 1.92, "Zn60–N261": 1.96, "O64–Hf173": 2.09, "O89–Hf174": 2.05, "O114–N261": 1.52, "O120–Hf177": 2.38, "O136–Hf147": 2.24, "O139–Hf161": 2.14, "Hf147–O257": 2.14, "Hf161–O252": 2.21, "Hf166–O184": 2.62, "Hf170–O232": 2.25, "Hf171–O255": 2.2, "Hf173–O214": 2.17, "Hf178–O210": 2.29}, "broken_bonds_angstrom": {"Ga2–O91": 3.22, "Ga2–O195": 3.05, "Ga11–O257": 3.09, "Ga15–O218": 2.82, "Ga20–O197": 3.32, "In23–O114": 5.67, "In26–O211": 2.92, "Ga33–O114": 2.95, "In39–O181": 2.73, "Zn41–O85": 3.69, "Zn42–O112": 3.78, "Zn43–O69": 3.07, "Zn48–O80": 3.28, "Zn51–O114": 2.6, "Zn51–O196": 5.05, "Zn51–O209": 3.13, "Zn57–O193": 2.77, "Zn58–O79": 2.4, "Zn60–O82": 3.93, "Zn60–O109": 3.13, "O89–Hf173": 2.99, "O97–Hf178": 3.13, "O109–Hf147": 3.47, "O114–Hf161": 4.58, "O127–Hf163": 3.01, "O129–Hf179": 3.06, "O136–Hf171": 3.32, "O140–Hf179": 3.22, "Hf147–O259": 4.28, "Hf154–O217": 2.88, "Hf159–O214": 2.9, "Hf160–O232": 2.99, "Hf166–O194": 3.0, "Hf173–O210": 3.75}}]}}, {"charge": "0", "formation_energy_eV": {"HSE06": 4.84, "HISS": 4.9, "r²SCAN": 4.77}, "in_HSE06": {"net_spin_moment_mu_B": 1, "atoms": [{"atom": "N261", "bonds_angstrom": {"Ga33": 1.889, "Ga21": 2.002, "Hf161": 2.292}, "bond_angles_degrees": [103.1, 115.3, 137.0], "iao_charge": -0.65}], "new_bonds_angstrom": {"Ga21–N261": 2.0, "Ga33–N261": 1.89, "Hf161–N261": 2.29}, "largest_move_of_a_host_atom_angstrom": {"within 5 Å": 0.12, "beyond": 0.05}, "hirshfeld_spins": {"N261": 0.77}, "hyperfine_couplings_MHz": [{"atom": "Ga33", "isotope": "Ga-69", "isotropic": -178.7, "principal_values": [-188.3, -180.2, -167.6]}, {"atom": "N261", "isotope": "N-14", "isotropic": 25.4, "principal_values": [-13.5, -13.0, 102.8]}, {"atom": "Ga21", "isotope": "Ga-69", "isotropic": -87.8, "principal_values": [-91.1, -88.0, -84.2]}, {"atom": "O72", "isotope": "O-17", "isotropic": -9.8, "principal_values": [-20.1, -4.8, -4.5]}], "localised_orbitals": [{"eV": 0.68, "spin": "down", "filling": 1.0, "share_on_the_near_atoms": 0.81, "largest_shares": {"O85": 0.33, "N261": 0.21, "O114": 0.08}}, {"eV": 3.27, "spin": "down", "filling": 0.0, "share_on_the_near_atoms": 0.93, "largest_shares": {"N261": 0.65}}], "included_correction_for_periodic_images_eV": 0.0, "near_atoms_angstrom": {"N261": [0.0, 0.0, 0.0], "Ga33": [0.64, 1.3, -1.21], "Ga21": [0.35, -1.9, -0.52], "Hf161": [-0.26, 1.19, 1.94], "O114": [0.77, 2.43, 0.31], "O85": [-0.01, -2.52, 1.16], "O251": [-1.19, -1.84, -1.72], "O72": [1.28, 0.06, 2.5], "O197": [1.34, -1.4, -2.1], "Zn60": [2.77, -0.24, 1.28], "Ga19": [-2.75, -0.78, -1.53], "O209": [-0.48, 2.45, -2.09], "O104": [-2.8, 1.04, -1.42], "O76": [-3.06, -1.27, 0.2], "Zn41": [-1.92, -2.61, 1.0], "O79": [2.26, 1.34, -2.18], "O229": [-1.51, -0.03, 3.11]}}, "change of HSE06's formation energy in a cell of twice the area, eV": 0.0, "higher_forms_without_the_electronic_search": {"r²SCAN": [{"eV_higher": 0.04, "net_spin_moment_mu_B": 1, "new_bonds_angstrom": {"Ga21–N261": 1.99, "Ga33–N261": 1.89, "O64–Hf173": 2.18, "O89–Hf174": 2.39, "Hf161–N261": 2.29}, "broken_bonds_angstrom": {"O64–Hf180": 2.88, "O89–Hf173": 2.88, "O109–Hf147": 3.16}}, {"eV_higher": 0.1, "net_spin_moment_mu_B": 1, "new_bonds_angstrom": {"Ga21–N261": 2.07, "Ga33–N261": 1.93, "Zn60–N261": 2.04, "O64–Hf173": 2.24, "O89–Hf174": 2.45, "O136–Hf147": 2.64, "Hf161–N261": 2.26}, "broken_bonds_angstrom": {"Zn60–O72": 2.68, "O64–Hf180": 2.87, "O109–Hf147": 3.23}}, {"eV_higher": 0.16, "net_spin_moment_mu_B": 1, "new_bonds_angstrom": {"Ga21–N261": 2.07, "Ga33–N261": 1.88, "Zn60–N261": 2.11, "Hf161–N261": 2.26, "Hf178–O242": 2.45}, "broken_bonds_angstrom": {"Zn60–O109": 2.69}}, {"eV_higher": 0.24, "net_spin_moment_mu_B": 1, "new_bonds_angstrom": {"Ga21–N261": 1.89, "Ga33–N261": 1.86, "Zn60–N261": 1.96}, "broken_bonds_angstrom": {"In23–O114": 2.87}}]}}, {"charge": "−1", "formation_energy_eV": {"HSE06": 6.85, "HISS": 7.63, "r²SCAN": 5.95}, "in_HSE06": {"net_spin_moment_mu_B": 0, "atoms": [{"atom": "N261", "bonds_angstrom": {"Ga33": 1.854, "Ga21": 1.925, "Zn60": 2.053, "Hf161": 2.222}, "bond_angles_degrees": [86.7, 93.5, 98.0, 104.3, 117.0, 138.1], "iao_charge": -1.07}, {"atom": "Zn60", "bonds_angstrom": {"O72": 1.991, "O82": 1.994, "N261": 2.053, "O259": 2.063}, "bond_angles_degrees": [85.1, 88.9, 106.8, 110.9, 111.3, 152.2], "iao_charge": 1.51, "iao_charge_in_the_clean_stack": 1.51}, {"atom": "O109", "bonds_angstrom": {"Hf171": 2.006, "Hf170": 2.106, "Hf147": 2.251}, "bond_angles_degrees": [99.8, 117.7, 133.0], "iao_charge": -0.82, "iao_charge_in_the_clean_stack": -0.94}], "new_bonds_angstrom": {"Ga21–N261": 1.93, "Ga33–N261": 1.85, "Zn60–N261": 2.05, "Hf161–N261": 2.22, "Hf178–O242": 2.43}, "broken_bonds_angstrom": {"Zn60–O109": 2.84}, "largest_move_of_a_host_atom_angstrom": {"within 5 Å": 0.67, "beyond": 0.41}, "localised_orbitals": [{"eV": 0.86, "spin": "both", "filling": 1.0, "share_on_the_near_atoms": 0.81, "largest_shares": {"N261": 0.34, "O85": 0.16, "Zn60": 0.08, "O72": 0.07}}, {"eV": 1.06, "spin": "both", "filling": 1.0, "share_on_the_near_atoms": 0.83, "largest_shares": {"N261": 0.3, "O85": 0.24, "O114": 0.12}}], "included_correction_for_periodic_images_eV": 0.07, "near_atoms_angstrom": {"N261": [0.31, -0.04, 0.11], "Ga33": [0.66, 1.27, -1.16], "Ga21": [0.31, -1.86, -0.5], "Hf161": [-0.23, 1.1, 1.94], "Zn60": [2.21, -0.17, 0.89], "O114": [0.7, 2.52, 0.3], "O251": [-1.22, -1.85, -1.72], "O85": [-0.08, -2.58, 1.17], "O197": [1.32, -1.42, -2.15], "O72": [1.3, -0.01, 2.66], "O209": [-0.46, 2.39, -2.12], "Ga19": [-2.77, -0.79, -1.51], "O104": [-2.82, 1.03, -1.4], "O76": [-3.12, -1.29, 0.2], "O79": [2.26, 1.33, -2.2], "Zn41": [-1.97, -2.63, 1.0], "O229": [-1.52, -0.05, 3.1], "O82": [3.44, -1.09, -0.38], "O259": [3.27, 1.57, 0.6], "Hf170": [2.31, 1.19, 3.92], "O109": [4.02, 0.37, 3.01], "Hf147": [4.8, 2.18, 1.93], "Hf171": [4.93, -1.16, 3.95]}}, "change of HSE06's formation energy in a cell of twice the area, eV": 0.06, "higher_forms_without_the_electronic_search": {"HSE06": [{"eV_higher": 0.05, "net_spin_moment_mu_B": 0, "new_bonds_angstrom": {"Ga21–N261": 1.93, "Ga33–N261": 1.88, "Zn60–N261": 2.06, "O89–Hf174": 2.75, "Hf161–N261": 2.22}, "broken_bonds_angstrom": {"Zn60–O72": 2.51, "O109–Hf147": 3.13}}], "r²SCAN": [{"eV_higher": 0.16, "net_spin_moment_mu_B": 0, "new_bonds_angstrom": {"Ga14–O121": 2.01, "Ga17–O250": 2.12, "Ga19–N261": 1.95, "Ga21–N261": 2.08, "Ga33–N261": 1.88, "Hf161–N261": 2.22}, "broken_bonds_angstrom": {"Ga14–O115": 3.03, "Ga19–O250": 3.4}}, {"eV_higher": 0.35, "net_spin_moment_mu_B": 0, "new_bonds_angstrom": {"Ga21–N261": 1.91, "Ga33–N261": 1.85, "Zn60–N261": 2.02, "O73–Hf164": 2.53, "O76–Hf161": 2.17, "O85–Hf161": 2.79, "O137–Hf174": 2.07, "Hf161–N261": 2.15, "Hf173–O201": 2.18, "Hf178–O242": 2.11}, "broken_bonds_angstrom": {"In23–O196": 2.73, "Zn60–O109": 2.86, "O114–Hf161": 3.39, "O137–Hf161": 3.26, "Hf164–O201": 3.44, "Hf172–O242": 3.3, "Hf176–O221": 2.97}}]}}], "agreement_of_the_functionals": {"formation_energies_of_one_sign": "6 of 7"}, "run_times": ["r²SCAN relaxation in our DFT code, 53 runs (260 atoms): 142 to 4,037 s each on 16 vCPUs (AMD EPYC, AMD EPYC 9755, AMD EPYC 9R45, Intel Xeon, Intel Xeon 6975P-C).", "search of the defect's forms with the learned potential PET-MAD, 2 runs (260 atoms): 198 to 292 s each on 16 vCPUs (Intel Xeon).", "r²SCAN single point with a search for lower states in our DFT code, 9 runs (260 atoms): 201 to 2,454 s each on 32 vCPUs (AMD EPYC, AMD EPYC 9755, Intel Xeon).", "r²SCAN rough single points on the proposed forms in our DFT code, 3 runs (260 atoms): 177 to 508 s each on 16 vCPUs (AMD EPYC, Intel Xeon).", "relaxations with a learned potential, and not DFT, 12 runs (260 atoms): 5 to 23 s each on one shared H100.", "r²SCAN relaxation in our DFT code, 19 runs (260 atoms): 16 to 41 s each on one H100.", "r²SCAN single point with a search for lower states in our DFT code, 6 runs (260 atoms): 18 to 36 s each on one H100.", "HSE06 relaxation in our DFT code (260 atoms): 405 s on 32 vCPUs (AMD EPYC).", "HSE06 single point with a search for lower states in our DFT code (260 atoms): 1,134 s on 32 vCPUs (AMD EPYC).", "HSE06 relaxation in our DFT code, 19 runs (260 to 520 atoms): 24 to 351 s each on one H100.", "HSE06 single point with a search for lower states in our DFT code, 17 runs (260 atoms): 62 to 608 s each on one H100.", "HISS single point with a search for lower states in our DFT code, 7 runs (260 atoms): 81 to 178 s each on one H100.", "HISS single point with a search for lower states in our DFT code (260 atoms): 1,857 s on 32 vCPUs (Intel Xeon).", "TASK single point with a search for lower states in our DFT code, 7 runs (260 atoms): 19 to 36 s each on one H100.", "TASK single point with a search for lower states in our DFT code (260 atoms): 219 s on 32 vCPUs (AMD EPYC).", "HSE06 relaxation in our DFT code (520 atoms): 54 s on one H200."]}